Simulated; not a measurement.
{"material": "Ni in Cu at 400 K", "family": "solutes at the grain boundaries of a chip's metals", "design": {"metal": "Cu", "solute": "Ni", "kelvin": 400}, "subject": "A solute's segregation to high-angle grain boundaries of a metal", "method": "The DFT code: r²SCAN with PAW at 420 eV and Gaussian smearing of 0.2 eV, extrapolated to none, with spin where the host is Ni, and a starting spin on solutes that may keep one. One solute lies in a cube of 108 atoms, or at one of three high-angle boundaries in a periodic bicrystal of 88 to 100. The learned potential PET-OMat (or PET-MAD, for O and F in Ni) picks up to four sites at each, and DFT relaxes them. The boundaries' widths, the harmonic vibrations and the thermal expansion come from such a potential. White and Coghlan's isotherm combines the sites. Each energy is corrected, from DFT's stress, for the strain that the cell would release if the grain could swell or the boundary widen. The boundary's stiffness is the potential's.", "check_against_measurements": {"summary": "Fourteen pairs, eleven in Cu or Ni and one each in Al, Pt and Nb, were compared with tracer diffusion, Auger spectra, microanalysis and boundary energies (among them Divinski and co-workers' on Ag, Bi, Ge and Ni in Cu), whose methods can differ by 0.3 eV, and by 0.9 for Fe in Cu. The change between two solutes, which was tested only in Cu and Ni, was 0.28 eV off, against 0.46 for predicting no change (in Cu alone, 0.27 against 0.34), with 17 of 18 large changes in the right direction, and our values were on average 0.2 eV too strong, and up to 0.5, or 0.7 for Co in Nb, a metal that isn't offered because one of our boundaries in it is unsound. The measured values were about 0.6 of ours, so the error grows with the strength, and none stronger than −1.1 eV was checked outside Fe. In Fe, which isn't offered, ten pairs did worse than predicting no change (0.55 against 0.35). Six more pairs, whose measurements are probably only bounds, came out 0.2 to 0.7 eV stronger than those, and nothing checks a solute in Ag, the deepest site or the added volume. The clean boundaries' energies, which the reports print, failed a check against hot metals (0.92 J/m² in Cu, against 0.63).", "properties": {"free energy of segregation to the boundaries": {"bar": "missed, with an error in a change of 0.28 eV on the fourteen pairs that we picked after seeing the measurements and before calculating, which is just at the bar and beats the 0.46 of predicting no change, and of 0.47 eV, with 12 of 18 large changes in the right direction, under the rules as first written, where predicting no change gives 0.39", "least_change_taken_as_resolved": "0.55 eV"}}, "failed": {"a clean boundary's energy": "an error in a change of 0.60 in the logarithm, against a bar of 0.30 and 0.50 for predicting no change"}}, "limits": "Three ordered boundaries stand for a polycrystal's. The sites fill independently, so solutes neither attract nor repel one another, beyond their own images 7 to 10 Å away. Whether the solute would dissolve or precipitate isn't tested. A site is set aside if the boundary rebuilds around it and stays so without the solute. In the small cell one grain can slide about 1 Å towards a solute. Such sites are kept, and their number is rough. A solute with no preference comes out near −0.05 eV, since the sites that are counted can make several monolayers. A solute with spin starts from one state in each cell, and no lower one is sought. In test cells of non-magnetic metals, of which only Cu's had a grain boundary, other starts lowered none by more than 0.13 eV, except Co in Au (0.7 eV).", "values": [{"property": "volume that one dissolved atom adds", "value": -1.343, "unit": "Å³"}, {"property": "free energy of segregation to the boundaries", "value": -0.026, "unit": "eV"}, {"property": "segregation energy at the deepest site that was calculated", "value": -0.027, "unit": "eV"}], "free_energy_of_segregation_eV_by_kelvin": {"400": -0.026, "500": -0.033, "600": -0.041, "700": -0.05, "800": -0.06, "900": -0.07}, "report": "Cu is fcc here, with a = 3.577 Å and a bulk modulus of 163 GPa.\nIn the grain, Ni (in place of one Cu, 12 neighbours at 2.52 Å and the next at 3.58) changes the volume by -1.34 Å³, or -12% of one Cu atom's. The learned potential PET-OMat relaxed that cell, and r²SCAN's forces on it were too small to ask for a further step.\nThe energy to move one Ni from the grain to each site, without vibrations, so that a negative one attracts it. The learned potential PET-OMat picked and first relaxed these sites, and r²SCAN in the DFT code relaxed them further wherever its forces asked for that. A site's number names a place in that clean boundary, and is the same for every solute in this metal. Its count can take in other sites that are nearly alike.\n  Σ5(210) tilt, clean 1.04 J/m² at 0 K:\n    -0.03 eV, counted as 14.0 sites/nm² (in place of one Cu, 0.0 Å from site 5, with like sites only 2.50 Å apart, 12 neighbours at 2.40–2.59 Å and the next at 3.52)\n    +0.05 eV, counted as 14.0 sites/nm² (in place of one Cu, 0.0 Å from site 4, 12 neighbours at 2.42–2.65 Å and the next at 3.47)\n    +0.07 eV, counted as 14.0 sites/nm² (in place of one Cu, 0.1 Å from site 2, 11 neighbours at 2.43–2.60 Å and the next at 3.40)\n    +0.23 eV, counted as 7.0 sites/nm² (interstitial, 11 neighbours at 2.25–2.90 Å and the next at 3.55)\n  Σ9(221) tilt, clean 0.86 J/m² at 0 K:\n    -0.01 eV, counted as 15.6 sites/nm² (in place of one Cu, 0.0 Å from site 11, with like sites only 2.51 Å apart, 12 neighbours at 2.49–2.56 Å and the next at 3.56)\n    +0.04 eV, counted as 5.2 sites/nm² (in place of one Cu, 0.0 Å from site 9, with like sites only 2.53 Å apart, 12 neighbours at 2.45–2.55 Å and the next at 3.48)\n    +0.08 eV, counted as 10.4 sites/nm² (in place of one Cu, 0.0 Å from site 7, with like sites only 2.47 Å apart, 11 neighbours at 2.45–2.56 Å and the next at 3.48)\n  Σ5(100) twist, clean 0.87 J/m² at 0 K:\n    -0.01 eV, counted as 31.3 sites/nm² (in place of one Cu, 0.0 Å from site 4, 12 neighbours at 2.49–2.54 Å and the next at 3.46)\n    +0.07 eV, counted as 25.0 sites/nm² (in place of one Cu, 0.1 Å from site 1, with like sites only 2.35 Å apart, 10 neighbours at 2.33–2.60 Å and the next at 3.25)\n    +0.14 eV, counted as 6.3 sites/nm² (in place of one Cu, 0.0 Å from site 2, 12 neighbours at 2.60–2.61 Å and the next at 3.53)\nTo the three boundaries together, at 400 K and a quarter of a monolayer, the free energy of segregation is -0.03 eV. It would be -0.03 without the vibrations and thermal expansion, which are the learned potential's, on the structures that it relaxed.", "cells": [{"cell": "clean grain", "dft_version": "0.2.0", "k_mesh": [6, 6, 6], "energy_eV": -716173.368090774, "stress_GPa": [[-0.0239, 0.0, -0.0], [0.0, -0.0239, -0.0], [-0.0, -0.0, -0.0239]], "total_site_moment_bohr_magnetons": 0.0, "start_made_by": "the ideal lattice", "start_angstrom": {"symbols": ["Cu", "Cu", "Cu", "Cu", "Cu", "Cu", "Cu", "Cu", "Cu", "Cu", "Cu", "Cu", "Cu", "Cu", "Cu", "Cu", "Cu", "Cu", "Cu", "Cu", "Cu", "Cu", "Cu", "Cu", "Cu", "Cu", "Cu", "Cu", "Cu", "Cu", "Cu", "Cu", "Cu", "Cu", "Cu", "Cu", "Cu", "Cu", "Cu", "Cu", "Cu", "Cu", "Cu", "Cu", "Cu", "Cu", "Cu", "Cu", "Cu", "Cu", "Cu", "Cu", "Cu", "Cu", "Cu", "Cu", "Cu", "Cu", "Cu", "Cu", "Cu", "Cu", "Cu", "Cu", "Cu", "Cu", "Cu", "Cu", "Cu", "Cu", "Cu", "Cu", "Cu", "Cu", "Cu", "Cu", "Cu", "Cu", "Cu", "Cu", "Cu", "Cu", "Cu", "Cu", "Cu", "Cu", "Cu", "Cu", "Cu", "Cu", "Cu", "Cu", "Cu", "Cu", "Cu", "Cu", "Cu", "Cu", "Cu", "Cu", "Cu", "Cu", "Cu", "Cu", "Cu", "Cu", "Cu", "Cu"], "cell": [[10.7304, 0.0, 0.0], [0.0, 10.7304, 0.0], [0.0, 0.0, 10.7304]], "positions": [[0.0, 0.0, 0.0], [0.0, 1.7884, 1.7884], [1.7884, 0.0, 1.7884], [1.7884, 1.7884, 0.0], [0.0, 0.0, 3.5768], [0.0, 1.7884, 5.3652], [1.7884, 0.0, 5.3652], [1.7884, 1.7884, 3.5768], [0.0, 0.0, 7.1536], [0.0, 1.7884, 8.942], [1.7884, 0.0, 8.942], [1.7884, 1.7884, 7.1536], [0.0, 3.5768, 0.0], [0.0, 5.3652, 1.7884], [1.7884, 3.5768, 1.7884], [1.7884, 5.3652, 0.0], [0.0, 3.5768, 3.5768], [0.0, 5.3652, 5.3652], [1.7884, 3.5768, 5.3652], [1.7884, 5.3652, 3.5768], [0.0, 3.5768, 7.1536], [0.0, 5.3652, 8.942], [1.7884, 3.5768, 8.942], [1.7884, 5.3652, 7.1536], [0.0, 7.1536, 0.0], [0.0, 8.942, 1.7884], [1.7884, 7.1536, 1.7884], [1.7884, 8.942, 0.0], [0.0, 7.1536, 3.5768], [0.0, 8.942, 5.3652], [1.7884, 7.1536, 5.3652], [1.7884, 8.942, 3.5768], [0.0, 7.1536, 7.1536], [0.0, 8.942, 8.942], [1.7884, 7.1536, 8.942], [1.7884, 8.942, 7.1536], [3.5768, 0.0, 0.0], [3.5768, 1.7884, 1.7884], [5.3652, 0.0, 1.7884], [5.3652, 1.7884, 0.0], [3.5768, 0.0, 3.5768], [3.5768, 1.7884, 5.3652], [5.3652, 0.0, 5.3652], [5.3652, 1.7884, 3.5768], [3.5768, 0.0, 7.1536], [3.5768, 1.7884, 8.942], [5.3652, 0.0, 8.942], [5.3652, 1.7884, 7.1536], [3.5768, 3.5768, 0.0], [3.5768, 5.3652, 1.7884], [5.3652, 3.5768, 1.7884], [5.3652, 5.3652, 0.0], [3.5768, 3.5768, 3.5768], [3.5768, 5.3652, 5.3652], [5.3652, 3.5768, 5.3652], [5.3652, 5.3652, 3.5768], [3.5768, 3.5768, 7.1536], [3.5768, 5.3652, 8.942], [5.3652, 3.5768, 8.942], [5.3652, 5.3652, 7.1536], [3.5768, 7.1536, 0.0], [3.5768, 8.942, 1.7884], [5.3652, 7.1536, 1.7884], [5.3652, 8.942, 0.0], [3.5768, 7.1536, 3.5768], [3.5768, 8.942, 5.3652], [5.3652, 7.1536, 5.3652], [5.3652, 8.942, 3.5768], [3.5768, 7.1536, 7.1536], [3.5768, 8.942, 8.942], [5.3652, 7.1536, 8.942], [5.3652, 8.942, 7.1536], [7.1536, 0.0, 0.0], [7.1536, 1.7884, 1.7884], [8.942, 0.0, 1.7884], [8.942, 1.7884, 0.0], [7.1536, 0.0, 3.5768], [7.1536, 1.7884, 5.3652], [8.942, 0.0, 5.3652], [8.942, 1.7884, 3.5768], [7.1536, 0.0, 7.1536], [7.1536, 1.7884, 8.942], [8.942, 0.0, 8.942], [8.942, 1.7884, 7.1536], [7.1536, 3.5768, 0.0], [7.1536, 5.3652, 1.7884], [8.942, 3.5768, 1.7884], [8.942, 5.3652, 0.0], [7.1536, 3.5768, 3.5768], [7.1536, 5.3652, 5.3652], [8.942, 3.5768, 5.3652], [8.942, 5.3652, 3.5768], [7.1536, 3.5768, 7.1536], [7.1536, 5.3652, 8.942], [8.942, 3.5768, 8.942], [8.942, 5.3652, 7.1536], [7.1536, 7.1536, 0.0], [7.1536, 8.942, 1.7884], [8.942, 7.1536, 1.7884], [8.942, 8.942, 0.0], [7.1536, 7.1536, 3.5768], [7.1536, 8.942, 5.3652], [8.942, 7.1536, 5.3652], [8.942, 8.942, 3.5768], [7.1536, 7.1536, 7.1536], [7.1536, 8.942, 8.942], [8.942, 7.1536, 8.942], [8.942, 8.942, 7.1536]]}, "relaxed_by_dft_angstrom": {"symbols": ["Cu", "Cu", "Cu", "Cu", "Cu", "Cu", "Cu", "Cu", "Cu", "Cu", "Cu", "Cu", "Cu", "Cu", "Cu", "Cu", "Cu", "Cu", "Cu", "Cu", "Cu", "Cu", "Cu", "Cu", "Cu", "Cu", "Cu", "Cu", "Cu", "Cu", "Cu", "Cu", "Cu", "Cu", "Cu", "Cu", "Cu", "Cu", "Cu", "Cu", "Cu", "Cu", "Cu", "Cu", "Cu", "Cu", "Cu", "Cu", "Cu", "Cu", "Cu", "Cu", "Cu", "Cu", "Cu", "Cu", "Cu", "Cu", "Cu", "Cu", "Cu", "Cu", "Cu", "Cu", "Cu", "Cu", "Cu", "Cu", "Cu", "Cu", "Cu", "Cu", "Cu", "Cu", "Cu", "Cu", "Cu", "Cu", "Cu", "Cu", "Cu", "Cu", "Cu", "Cu", "Cu", "Cu", "Cu", "Cu", "Cu", "Cu", "Cu", "Cu", "Cu", "Cu", "Cu", "Cu", "Cu", "Cu", "Cu", "Cu", "Cu", "Cu", "Cu", "Cu", "Cu", "Cu", "Cu", "Cu"], "cell": [[10.7304, 0.0, 0.0], [0.0, 10.7304, 0.0], [0.0, 0.0, 10.7304]], "positions": [[-0.0, -0.0, -0.0], [-0.0, 1.7884, 1.7884], [1.7884, -0.0, 1.7884], [1.7884, 1.7884, -0.0], [-0.0, -0.0, 3.5768], [-0.0, 1.7884, 5.3652], [1.7884, -0.0, 5.3652], [1.7884, 1.7884, 3.5768], [-0.0, -0.0, 7.1536], [-0.0, 1.7884, 8.942], [1.7884, -0.0, 8.942], [1.7884, 1.7884, 7.1536], [-0.0, 3.5768, -0.0], [-0.0, 5.3652, 1.7884], [1.7884, 3.5768, 1.7884], [1.7884, 5.3652, -0.0], [-0.0, 3.5768, 3.5768], [-0.0, 5.3652, 5.3652], [1.7884, 3.5768, 5.3652], [1.7884, 5.3652, 3.5768], [-0.0, 3.5768, 7.1536], [-0.0, 5.3652, 8.942], [1.7884, 3.5768, 8.942], [1.7884, 5.3652, 7.1536], [-0.0, 7.1536, -0.0], [-0.0, 8.942, 1.7884], [1.7884, 7.1536, 1.7884], [1.7884, 8.942, -0.0], [-0.0, 7.1536, 3.5768], [-0.0, 8.942, 5.3652], [1.7884, 7.1536, 5.3652], [1.7884, 8.942, 3.5768], [-0.0, 7.1536, 7.1536], [-0.0, 8.942, 8.942], [1.7884, 7.1536, 8.942], [1.7884, 8.942, 7.1536], [3.5768, -0.0, -0.0], [3.5768, 1.7884, 1.7884], [5.3652, -0.0, 1.7884], [5.3652, 1.7884, -0.0], [3.5768, -0.0, 3.5768], [3.5768, 1.7884, 5.3652], [5.3652, -0.0, 5.3652], [5.3652, 1.7884, 3.5768], [3.5768, -0.0, 7.1536], [3.5768, 1.7884, 8.942], [5.3652, -0.0, 8.942], [5.3652, 1.7884, 7.1536], [3.5768, 3.5768, -0.0], [3.5768, 5.3652, 1.7884], [5.3652, 3.5768, 1.7884], [5.3652, 5.3652, -0.0], [3.5768, 3.5768, 3.5768], [3.5768, 5.3652, 5.3652], [5.3652, 3.5768, 5.3652], [5.3652, 5.3652, 3.5768], [3.5768, 3.5768, 7.1536], [3.5768, 5.3652, 8.942], [5.3652, 3.5768, 8.942], [5.3652, 5.3652, 7.1536], [3.5768, 7.1536, -0.0], [3.5768, 8.942, 1.7884], [5.3652, 7.1536, 1.7884], [5.3652, 8.942, -0.0], [3.5768, 7.1536, 3.5768], [3.5768, 8.942, 5.3652], [5.3652, 7.1536, 5.3652], [5.3652, 8.942, 3.5768], [3.5768, 7.1536, 7.1536], [3.5768, 8.942, 8.942], [5.3652, 7.1536, 8.942], [5.3652, 8.942, 7.1536], [7.1536, -0.0, -0.0], [7.1536, 1.7884, 1.7884], [8.942, -0.0, 1.7884], [8.942, 1.7884, -0.0], [7.1536, -0.0, 3.5768], [7.1536, 1.7884, 5.3652], [8.942, -0.0, 5.3652], [8.942, 1.7884, 3.5768], [7.1536, -0.0, 7.1536], [7.1536, 1.7884, 8.942], [8.942, -0.0, 8.942], [8.942, 1.7884, 7.1536], [7.1536, 3.5768, -0.0], [7.1536, 5.3652, 1.7884], [8.942, 3.5768, 1.7884], [8.942, 5.3652, -0.0], [7.1536, 3.5768, 3.5768], [7.1536, 5.3652, 5.3652], [8.942, 3.5768, 5.3652], [8.942, 5.3652, 3.5768], [7.1536, 3.5768, 7.1536], [7.1536, 5.3652, 8.942], [8.942, 3.5768, 8.942], [8.942, 5.3652, 7.1536], [7.1536, 7.1536, -0.0], [7.1536, 8.942, 1.7884], [8.942, 7.1536, 1.7884], [8.942, 8.942, -0.0], [7.1536, 7.1536, 3.5768], [7.1536, 8.942, 5.3652], [8.942, 7.1536, 5.3652], [8.942, 8.942, 3.5768], [7.1536, 7.1536, 7.1536], [7.1536, 8.942, 8.942], [8.942, 7.1536, 8.942], [8.942, 8.942, 7.1536]]}}, {"cell": "grain with one Ni", "site": "in place of one Cu, 12 neighbours at 2.52 Å and the next at 3.58", "energy_from_the_grain_eV": 0.0, "dft_version": "0.2.0", "k_mesh": [6, 6, 6], "energy_eV": -715387.3577401834, "stress_GPa": [[0.1535, -0.0, -0.0], [-0.0, 0.1535, -0.0], [-0.0, -0.0, 0.1535]], "total_site_moment_bohr_magnetons": 0.0, "start_made_by": "relaxation in the learned potential PET-OMat", "start_angstrom": {"symbols": ["Ni", "Cu", "Cu", "Cu", "Cu", "Cu", "Cu", "Cu", "Cu", "Cu", "Cu", "Cu", "Cu", "Cu", "Cu", "Cu", "Cu", "Cu", "Cu", "Cu", "Cu", "Cu", "Cu", "Cu", "Cu", "Cu", "Cu", "Cu", "Cu", "Cu", "Cu", "Cu", "Cu", "Cu", "Cu", "Cu", "Cu", "Cu", "Cu", "Cu", "Cu", "Cu", "Cu", "Cu", "Cu", "Cu", "Cu", "Cu", "Cu", "Cu", "Cu", "Cu", "Cu", "Cu", "Cu", "Cu", "Cu", "Cu", "Cu", "Cu", "Cu", "Cu", "Cu", "Cu", "Cu", "Cu", "Cu", "Cu", "Cu", "Cu", "Cu", "Cu", "Cu", "Cu", "Cu", "Cu", "Cu", "Cu", "Cu", "Cu", "Cu", "Cu", "Cu", "Cu", "Cu", "Cu", "Cu", "Cu", "Cu", "Cu", "Cu", "Cu", "Cu", "Cu", "Cu", "Cu", "Cu", "Cu", "Cu", "Cu", "Cu", "Cu", "Cu", "Cu", "Cu", "Cu", "Cu", "Cu"], "cell": [[10.7304, 0.0, 0.0], [0.0, 10.7304, 0.0], [0.0, 0.0, 10.7304]], "positions": [[0.001142, 0.002503, 0.005775], [0.001142, 1.782474, 1.785746], [1.781113, 0.002503, 1.785746], [1.781113, 1.782474, 0.005775], [0.001142, 0.002503, 3.582045], [0.001142, 1.790541, 5.370975], [1.78918, 0.002503, 5.370975], [1.788206, 1.789568, 3.581106], [0.001142, 0.002503, 7.159906], [0.001142, 1.782474, 8.956204], [1.781113, 0.002503, 8.956204], [1.788206, 1.789568, 7.160844], [0.001142, 3.578773, 0.005775], [0.001142, 5.367703, 1.793813], [1.788206, 3.577834, 1.79284], [1.78918, 5.367703, 0.005775], [0.001142, 3.576494, 3.579766], [0.001142, 5.367703, 5.370975], [1.788744, 3.57873, 5.370975], [1.788744, 5.367703, 3.582002], [0.001142, 3.576494, 7.162184], [0.001142, 5.367703, 8.948137], [1.788206, 3.577834, 8.94911], [1.788744, 5.367703, 7.159949], [0.001142, 7.156634, 0.005775], [0.001142, 8.952932, 1.785746], [1.788206, 7.157572, 1.79284], [1.781113, 8.952932, 0.005775], [0.001142, 7.158912, 3.579766], [0.001142, 8.944865, 5.370975], [1.788744, 7.156677, 5.370975], [1.788206, 8.945838, 3.581106], [0.001142, 7.158912, 7.162184], [0.001142, 8.952932, 8.956204], [1.788206, 7.157572, 8.94911], [1.788206, 8.945838, 7.160844], [3.577411, 0.002503, 0.005775], [3.576472, 1.789568, 1.79284], [5.366342, 0.002503, 1.793813], [5.366342, 1.790541, 0.005775], [3.575132, 0.002503, 3.579766], [3.577368, 1.790106, 5.370975], [5.366342, 0.002503, 5.370975], [5.366342, 1.790106, 3.582002], [3.575132, 0.002503, 7.162184], [3.576472, 1.789568, 8.94911], [5.366342, 0.002503, 8.948137], [5.366342, 1.790106, 7.159949], [3.575132, 3.576494, 0.005775], [3.577368, 5.367703, 1.793378], [5.366342, 3.57873, 1.793378], [5.366342, 5.367703, 0.005775], [3.577205, 3.578566, 3.581838], [3.577435, 5.367703, 5.370975], [5.366342, 3.578797, 5.370975], [5.366342, 5.367703, 3.582068], [3.577205, 3.578566, 7.160112], [3.577368, 5.367703, 8.948572], [5.366342, 3.57873, 8.948572], [5.366342, 5.367703, 7.159882], [3.575132, 7.158912, 0.005775], [3.576472, 8.945838, 1.79284], [5.366342, 7.156677, 1.793378], [5.366342, 8.944865, 0.005775], [3.577205, 7.15684, 3.581838], [3.577368, 8.9453, 5.370975], [5.366342, 7.15661, 5.370975], [5.366342, 8.9453, 3.582002], [3.577205, 7.15684, 7.160112], [3.576472, 8.945838, 8.94911], [5.366342, 7.156677, 8.948572], [5.366342, 8.9453, 7.159949], [7.155272, 0.002503, 0.005775], [7.156211, 1.789568, 1.79284], [8.95157, 0.002503, 1.785746], [8.95157, 1.782474, 0.005775], [7.157551, 0.002503, 3.579766], [7.155315, 1.790106, 5.370975], [8.943504, 0.002503, 5.370975], [8.944477, 1.789568, 3.581106], [7.157551, 0.002503, 7.162184], [7.156211, 1.789568, 8.94911], [8.95157, 0.002503, 8.956204], [8.944477, 1.789568, 7.160844], [7.157551, 3.576494, 0.005775], [7.155315, 5.367703, 1.793378], [8.944477, 3.577834, 1.79284], [8.943504, 5.367703, 0.005775], [7.155478, 3.578566, 3.581838], [7.155248, 5.367703, 5.370975], [8.943939, 3.57873, 5.370975], [8.943939, 5.367703, 3.582002], [7.155478, 3.578566, 7.160112], [7.155315, 5.367703, 8.948572], [8.944477, 3.577834, 8.94911], [8.943939, 5.367703, 7.159949], [7.157551, 7.158912, 0.005775], [7.156211, 8.945838, 1.79284], [8.944477, 7.157572, 1.79284], [8.95157, 8.952932, 0.005775], [7.155478, 7.15684, 3.581838], [7.155315, 8.9453, 5.370975], [8.943939, 7.156677, 5.370975], [8.944477, 8.945838, 3.581106], [7.155478, 7.15684, 7.160112], [7.156211, 8.945838, 8.94911], [8.944477, 7.157572, 8.94911], [8.944477, 8.945838, 7.160844]]}, "relaxed_by_dft_angstrom": {"symbols": ["Ni", "Cu", "Cu", "Cu", "Cu", "Cu", "Cu", "Cu", "Cu", "Cu", "Cu", "Cu", "Cu", "Cu", "Cu", "Cu", "Cu", "Cu", "Cu", "Cu", "Cu", "Cu", "Cu", "Cu", "Cu", "Cu", "Cu", "Cu", "Cu", "Cu", "Cu", "Cu", "Cu", "Cu", "Cu", "Cu", "Cu", "Cu", "Cu", "Cu", "Cu", "Cu", "Cu", "Cu", "Cu", "Cu", "Cu", "Cu", "Cu", "Cu", "Cu", "Cu", "Cu", "Cu", "Cu", "Cu", "Cu", "Cu", "Cu", "Cu", "Cu", "Cu", "Cu", "Cu", "Cu", "Cu", "Cu", "Cu", "Cu", "Cu", "Cu", "Cu", "Cu", "Cu", "Cu", "Cu", "Cu", "Cu", "Cu", "Cu", "Cu", "Cu", "Cu", "Cu", "Cu", "Cu", "Cu", "Cu", "Cu", "Cu", "Cu", "Cu", "Cu", "Cu", "Cu", "Cu", "Cu", "Cu", "Cu", "Cu", "Cu", "Cu", "Cu", "Cu", "Cu", "Cu", "Cu", "Cu"], "cell": [[10.7304, 0.0, 0.0], [0.0, 10.7304, 0.0], [0.0, 0.0, 10.7304]], "positions": [[0.001142, 0.002503, 0.005775], [0.001142, 1.782474, 1.785746], [1.781113, 0.002503, 1.785746], [1.781113, 1.782474, 0.005775], [0.001142, 0.002503, 3.582045], [0.001142, 1.790541, 5.370975], [1.78918, 0.002503, 5.370975], [1.788207, 1.789568, 3.581106], [0.001142, 0.002503, 7.159906], [0.001142, 1.782474, 8.956204], [1.781113, 0.002503, 8.956204], [1.788207, 1.789568, 7.160844], [0.001142, 3.578773, 0.005775], [0.001142, 5.367703, 1.793813], [1.788207, 3.577834, 1.79284], [1.78918, 5.367703, 0.005775], [0.001142, 3.576494, 3.579766], [0.001142, 5.367703, 5.370975], [1.788745, 3.57873, 5.370975], [1.788745, 5.367703, 3.582002], [0.001142, 3.576494, 7.162184], [0.001142, 5.367703, 8.948137], [1.788207, 3.577834, 8.94911], [1.788745, 5.367703, 7.159949], [0.001142, 7.156634, 0.005775], [0.001142, 8.952932, 1.785746], [1.788207, 7.157572, 1.79284], [1.781113, 8.952932, 0.005775], [0.001142, 7.158912, 3.579766], [0.001142, 8.944865, 5.370975], [1.788745, 7.156677, 5.370975], [1.788207, 8.945838, 3.581106], [0.001142, 7.158912, 7.162184], [0.001142, 8.952932, 8.956204], [1.788207, 7.157572, 8.94911], [1.788207, 8.945838, 7.160844], [3.577411, 0.002503, 0.005775], [3.576473, 1.789568, 1.79284], [5.366342, 0.002503, 1.793813], [5.366342, 1.790541, 0.005775], [3.575133, 0.002503, 3.579766], [3.577368, 1.790106, 5.370975], [5.366342, 0.002503, 5.370975], [5.366342, 1.790106, 3.582002], [3.575133, 0.002503, 7.162184], [3.576473, 1.789568, 8.94911], [5.366342, 0.002503, 8.948137], [5.366342, 1.790106, 7.159949], [3.575133, 3.576494, 0.005775], [3.577368, 5.367703, 1.793378], [5.366342, 3.57873, 1.793378], [5.366342, 5.367703, 0.005775], [3.577205, 3.578566, 3.581838], [3.577435, 5.367703, 5.370975], [5.366342, 3.578796, 5.370975], [5.366342, 5.367703, 3.582068], [3.577205, 3.578566, 7.160112], [3.577368, 5.367703, 8.948572], [5.366342, 3.57873, 8.948572], [5.366342, 5.367703, 7.159882], [3.575133, 7.158912, 0.005775], [3.576473, 8.945838, 1.79284], [5.366342, 7.156677, 1.793378], [5.366342, 8.944865, 0.005775], [3.577205, 7.15684, 3.581838], [3.577368, 8.9453, 5.370975], [5.366342, 7.15661, 5.370975], [5.366342, 8.9453, 3.582002], [3.577205, 7.15684, 7.160112], [3.576473, 8.945838, 8.94911], [5.366342, 7.156677, 8.948572], [5.366342, 8.9453, 7.159949], [7.155272, 0.002503, 0.005775], [7.156211, 1.789568, 1.79284], [8.951571, 0.002503, 1.785746], [8.951571, 1.782474, 0.005775], [7.157551, 0.002503, 3.579766], [7.155315, 1.790106, 5.370975], [8.943504, 0.002503, 5.370975], [8.944477, 1.789568, 3.581106], [7.157551, 0.002503, 7.162184], [7.156211, 1.789568, 8.94911], [8.951571, 0.002503, 8.956204], [8.944477, 1.789568, 7.160844], [7.157551, 3.576494, 0.005775], [7.155315, 5.367703, 1.793378], [8.944477, 3.577834, 1.79284], [8.943504, 5.367703, 0.005775], [7.155479, 3.578566, 3.581838], [7.155248, 5.367703, 5.370975], [8.943939, 3.57873, 5.370975], [8.943939, 5.367703, 3.582002], [7.155479, 3.578566, 7.160112], [7.155315, 5.367703, 8.948572], [8.944477, 3.577834, 8.94911], [8.943939, 5.367703, 7.159949], [7.157551, 7.158912, 0.005775], [7.156211, 8.945838, 1.79284], [8.944477, 7.157572, 1.79284], [8.951571, 8.952932, 0.005775], [7.155479, 7.15684, 3.581838], [7.155315, 8.9453, 5.370975], [8.943939, 7.156677, 5.370975], [8.944477, 8.945838, 3.581106], [7.155479, 7.15684, 7.160112], [7.156211, 8.945838, 8.94911], [8.944477, 7.157572, 8.94911], [8.944477, 8.945838, 7.160844]]}}, {"cell": "clean Σ5(210) tilt boundary", "dft_version": "0.2.0", "k_mesh": [5, 4, 2], "energy_eV": -583541.2245810655, "stress_GPa": [[1.6863, 0.0022, -0.0422], [0.0022, 2.2322, -0.0148], [-0.0422, -0.0148, 0.4077]], "total_site_moment_bohr_magnetons": 0.0, "start_made_by": "relaxation in the learned potential PET-OMat", "start_angstrom": {"symbols": ["Cu", "Cu", "Cu", "Cu", "Cu", "Cu", "Cu", "Cu", "Cu", "Cu", "Cu", "Cu", "Cu", "Cu", "Cu", "Cu", "Cu", "Cu", "Cu", "Cu", "Cu", "Cu", "Cu", "Cu", "Cu", "Cu", "Cu", "Cu", "Cu", "Cu", "Cu", "Cu", "Cu", "Cu", "Cu", "Cu", "Cu", "Cu", "Cu", "Cu", "Cu", "Cu", "Cu", "Cu", "Cu", "Cu", "Cu", "Cu", "Cu", "Cu", "Cu", "Cu", "Cu", "Cu", "Cu", "Cu", "Cu", "Cu", "Cu", "Cu", "Cu", "Cu", "Cu", "Cu", "Cu", "Cu", "Cu", "Cu", "Cu", "Cu", "Cu", "Cu", "Cu", "Cu", "Cu", "Cu", "Cu", "Cu", "Cu", "Cu", "Cu", "Cu", "Cu", "Cu", "Cu", "Cu", "Cu", "Cu"], "cell": [[7.1536, 0.0, 0.0], [0.0, 7.997968, -0.0], [1.758593, 0.866447, 18.300013]], "positions": [[3.562939, 0.94351, 14.136372], [5.345896, 2.512504, 15.267033], [3.558247, 4.099285, 15.811182], [3.557075, 1.659672, 16.693875], [5.344671, 3.305756, 17.542357], [7.162472, 0.019972, 0.011272], [1.796867, 1.599619, 0.7802], [3.584463, 3.245703, 1.628682], [3.583291, 0.806091, 2.511375], [1.795642, 2.392871, 3.055524], [1.790199, 7.960849, 4.186185], [5.35631, 2.478692, 12.999108], [3.5673, 4.066663, 12.468196], [3.568505, 1.630725, 11.571535], [5.35801, 3.269943, 10.727348], [1.781552, 0.850951, 9.980081], [3.570769, 2.452688, 9.161279], [5.359986, 4.054424, 8.342476], [1.783528, 1.635432, 7.595209], [3.573033, 3.27465, 6.751022], [3.574239, 0.838712, 5.854361], [1.785228, 2.426683, 5.32345], [5.351339, 4.942494, 14.136372], [7.134296, 6.511488, 15.267033], [5.346647, 8.098268, 15.811182], [5.345475, 5.658656, 16.693875], [7.133071, 7.30474, 17.542357], [1.797272, 4.018956, 0.011272], [3.585267, 5.598603, 0.7802], [5.372863, 7.244687, 1.628682], [5.371691, 4.805074, 2.511375], [3.584042, 6.391855, 3.055524], [3.578599, 3.961865, 4.186185], [7.14471, 6.477676, 12.999108], [5.3557, 8.065647, 12.468196], [5.356905, 5.629709, 11.571535], [7.14641, 7.268927, 10.727348], [3.569952, 4.849935, 9.980081], [5.359169, 6.451671, 9.161279], [7.148386, 8.053408, 8.342476], [3.571928, 5.634416, 7.595209], [5.361433, 7.273634, 6.751022], [5.362639, 4.837696, 5.854361], [3.573628, 6.425667, 5.32345], [7.139739, 0.94351, 14.136372], [1.769096, 2.512504, 15.267033], [7.135047, 4.099285, 15.811182], [7.133875, 1.659672, 16.693875], [1.767871, 3.305756, 17.542357], [3.585672, 0.019972, 0.011272], [5.373667, 1.599619, 0.7802], [7.161263, 3.245703, 1.628682], [7.160091, 0.806091, 2.511375], [5.372442, 2.392871, 3.055524], [5.366999, 7.960849, 4.186185], [1.77951, 2.478692, 12.999108], [7.1441, 4.066663, 12.468196], [7.145305, 1.630725, 11.571535], [1.78121, 3.269943, 10.727348], [5.358352, 0.850951, 9.980081], [7.147569, 2.452688, 9.161279], [1.783186, 4.054424, 8.342476], [5.360328, 1.635432, 7.595209], [7.149833, 3.27465, 6.751022], [7.151039, 0.838712, 5.854361], [5.362028, 2.426683, 5.32345], [1.774539, 4.942494, 14.136372], [3.557496, 6.511488, 15.267033], [1.769847, 8.098268, 15.811182], [1.768675, 5.658656, 16.693875], [3.556271, 7.30474, 17.542357], [5.374072, 4.018956, 0.011272], [7.162067, 5.598603, 0.7802], [1.796063, 7.244687, 1.628682], [1.794891, 4.805074, 2.511375], [7.160842, 6.391855, 3.055524], [7.155399, 3.961865, 4.186185], [3.56791, 6.477676, 12.999108], [1.7789, 8.065647, 12.468196], [1.780105, 5.629709, 11.571535], [3.56961, 7.268927, 10.727348], [7.146752, 4.849935, 9.980081], [1.782369, 6.451671, 9.161279], [3.571586, 8.053408, 8.342476], [7.148728, 5.634416, 7.595209], [1.784633, 7.273634, 6.751022], [1.785839, 4.837696, 5.854361], [7.150428, 6.425667, 5.32345]]}, "relaxed_by_dft_angstrom": {"symbols": ["Cu", "Cu", "Cu", "Cu", "Cu", "Cu", "Cu", "Cu", "Cu", "Cu", "Cu", "Cu", "Cu", "Cu", "Cu", "Cu", "Cu", "Cu", "Cu", "Cu", "Cu", "Cu", "Cu", "Cu", "Cu", "Cu", "Cu", "Cu", "Cu", "Cu", "Cu", "Cu", "Cu", "Cu", "Cu", "Cu", "Cu", "Cu", "Cu", "Cu", "Cu", "Cu", "Cu", "Cu", "Cu", "Cu", "Cu", "Cu", "Cu", "Cu", "Cu", "Cu", "Cu", "Cu", "Cu", "Cu", "Cu", "Cu", "Cu", "Cu", "Cu", "Cu", "Cu", "Cu", "Cu", "Cu", "Cu", "Cu", "Cu", "Cu", "Cu", "Cu", "Cu", "Cu", "Cu", "Cu", "Cu", "Cu", "Cu", "Cu", "Cu", "Cu", "Cu", "Cu", "Cu", "Cu", "Cu", "Cu"], "cell": [[7.1536, 0.0, 0.0], [0.0, 7.997968, 0.0], [1.758593, 0.866447, 18.300013]], "positions": [[3.562939, 0.94351, 14.136372], [5.345896, 2.512504, 15.267033], [3.558247, 4.099284, 15.811182], [3.557075, 1.659672, 16.693875], [5.344671, 3.305756, 17.542357], [7.162473, 0.019972, 0.011272], [1.796867, 1.599619, 0.7802], [3.584463, 3.245703, 1.628682], [3.583291, 0.806091, 2.511375], [1.795642, 2.392871, 3.055524], [1.790199, 7.960849, 4.186185], [5.35631, 2.478692, 12.999108], [3.5673, 4.066663, 12.468196], [3.568505, 1.630725, 11.571535], [5.35801, 3.269943, 10.727348], [1.781552, 0.850951, 9.980081], [3.570769, 2.452687, 9.161279], [5.359986, 4.054424, 8.342476], [1.783528, 1.635432, 7.595209], [3.573033, 3.27465, 6.751022], [3.574239, 0.838712, 5.854361], [1.785228, 2.426683, 5.32345], [5.351339, 4.942494, 14.136372], [7.134296, 6.511488, 15.267033], [5.346647, 8.098268, 15.811182], [5.345475, 5.658656, 16.693875], [7.133071, 7.30474, 17.542357], [1.797273, 4.018956, 0.011272], [3.585267, 5.598603, 0.7802], [5.372863, 7.244687, 1.628682], [5.371691, 4.805075, 2.511375], [3.584042, 6.391855, 3.055524], [3.578599, 3.961865, 4.186185], [7.14471, 6.477676, 12.999108], [5.3557, 8.065647, 12.468196], [5.356905, 5.629709, 11.571535], [7.14641, 7.268927, 10.727348], [3.569952, 4.849935, 9.980081], [5.359169, 6.451672, 9.161279], [7.148386, 8.053408, 8.342476], [3.571928, 5.634416, 7.595209], [5.361433, 7.273634, 6.751022], [5.362639, 4.837696, 5.854361], [3.573628, 6.425667, 5.32345], [7.139739, 0.94351, 14.136372], [1.769096, 2.512504, 15.267033], [7.135047, 4.099284, 15.811182], [7.133875, 1.659672, 16.693875], [1.767871, 3.305756, 17.542357], [3.585673, 0.019972, 0.011272], [5.373667, 1.599619, 0.7802], [7.161263, 3.245703, 1.628682], [7.160091, 0.806091, 2.511375], [5.372442, 2.392871, 3.055524], [5.366999, 7.960849, 4.186185], [1.77951, 2.478692, 12.999108], [7.1441, 4.066663, 12.468196], [7.145305, 1.630725, 11.571535], [1.78121, 3.269943, 10.727348], [5.358352, 0.850951, 9.980081], [7.147569, 2.452687, 9.161279], [1.783186, 4.054424, 8.342476], [5.360328, 1.635432, 7.595209], [7.149833, 3.27465, 6.751022], [7.151039, 0.838712, 5.854361], [5.362028, 2.426683, 5.32345], [1.774539, 4.942494, 14.136372], [3.557496, 6.511488, 15.267033], [1.769847, 8.098268, 15.811182], [1.768675, 5.658656, 16.693875], [3.556271, 7.30474, 17.542357], [5.374073, 4.018956, 0.011272], [7.162067, 5.598603, 0.7802], [1.796063, 7.244687, 1.628682], [1.794891, 4.805075, 2.511375], [7.160842, 6.391855, 3.055524], [7.155399, 3.961865, 4.186185], [3.56791, 6.477676, 12.999108], [1.7789, 8.065647, 12.468196], [1.780105, 5.629709, 11.571535], [3.56961, 7.268927, 10.727348], [7.146752, 4.849935, 9.980081], [1.782369, 6.451672, 9.161279], [3.571586, 8.053408, 8.342476], [7.148728, 5.634416, 7.595209], [1.784633, 7.273634, 6.751022], [1.785839, 4.837696, 5.854361], [7.150428, 6.425667, 5.32345]]}}, {"cell": "Σ5(210) tilt boundary with one Ni", "site": "in place of one Cu, 0.0 Å from site 5, with like sites only 2.50 Å apart, 12 neighbours at 2.40–2.59 Å and the next at 3.52", "energy_from_the_grain_eV": -0.027, "dft_version": "0.2.0", "k_mesh": [5, 4, 2], "energy_eV": -582755.2416241114, "stress_GPa": [[1.8267, 0.0001, -0.0426], [0.0001, 2.476, -0.0192], [-0.0426, -0.0192, 0.6007]], "total_site_moment_bohr_magnetons": 0.0, "start_made_by": "relaxation in the learned potential PET-OMat", "start_angstrom": {"symbols": ["Cu", "Cu", "Cu", "Cu", "Cu", "Cu", "Cu", "Cu", "Cu", "Cu", "Cu", "Cu", "Cu", "Cu", "Cu", "Cu", "Cu", "Cu", "Cu", "Cu", "Cu", "Cu", "Cu", "Cu", "Cu", "Cu", "Cu", "Cu", "Cu", "Cu", "Cu", "Cu", "Cu", "Cu", "Cu", "Cu", "Cu", "Cu", "Cu", "Cu", "Cu", "Cu", "Cu", "Cu", "Cu", "Cu", "Cu", "Cu", "Ni", "Cu", "Cu", "Cu", "Cu", "Cu", "Cu", "Cu", "Cu", "Cu", "Cu", "Cu", "Cu", "Cu", "Cu", "Cu", "Cu", "Cu", "Cu", "Cu", "Cu", "Cu", "Cu", "Cu", "Cu", "Cu", "Cu", "Cu", "Cu", "Cu", "Cu", "Cu", "Cu", "Cu", "Cu", "Cu", "Cu", "Cu", "Cu", "Cu"], "cell": [[7.1536, 0.0, 0.0], [0.0, 7.997968, 0.0], [1.758593, 0.866447, 18.300013]], "positions": [[3.564001, 0.942598, 14.145614], [5.34622, 2.511326, 15.277948], [3.55054, 4.091827, 15.835481], [3.550103, 1.666128, 16.704659], [5.344964, 3.303781, 17.55189], [7.162457, 0.028034, 0.011074], [1.784171, 1.605659, 0.778564], [3.584553, 3.246274, 1.629569], [3.58317, 0.807469, 2.499871], [1.797376, 2.393241, 3.057293], [1.793824, 7.967918, 4.188954], [5.355884, 2.48451, 13.00863], [3.565794, 4.071753, 12.473908], [3.567824, 1.636585, 11.579402], [5.357968, 3.275255, 10.735177], [1.781091, 0.857345, 9.986721], [3.570198, 2.459163, 9.167492], [5.359563, 4.060427, 8.349021], [1.783371, 1.641871, 7.59951], [3.573006, 3.280983, 6.755042], [3.573941, 0.845888, 5.860166], [1.784831, 2.433906, 5.326239], [5.351293, 4.933626, 14.151946], [7.13415, 6.504692, 15.275915], [5.346114, 8.097984, 15.825828], [5.345667, 5.653699, 16.702732], [7.135059, 7.303624, 17.547931], [1.787653, 4.010249, 0.012259], [3.585169, 5.595164, 0.781982], [5.375239, 7.246126, 1.631454], [5.372397, 4.805142, 2.512333], [3.583377, 6.394207, 3.05676], [3.578102, 3.966146, 4.188842], [7.141849, 6.482559, 13.007645], [5.355039, 8.072257, 12.471841], [5.356553, 5.63463, 11.578745], [7.146409, 7.274929, 10.734417], [3.56969, 4.856263, 9.986318], [5.359013, 6.457901, 9.167215], [7.148002, 8.05968, 8.347507], [3.572182, 5.640741, 7.599582], [5.360849, 7.280142, 6.755873], [5.363151, 4.844499, 5.857497], [3.573625, 6.433036, 5.326257], [7.139187, 0.94198, 14.145716], [1.769427, 2.512279, 15.280954], [7.1433, 4.092224, 15.835215], [7.141091, 1.66483, 16.703424], [1.767926, 3.29938, 17.546434], [3.586087, 0.022176, 0.016226], [5.386521, 1.605266, 0.77824], [7.16114, 3.242236, 1.625311], [7.16003, 0.807093, 2.518233], [5.370272, 2.392708, 3.057164], [5.364226, 7.966081, 4.18862], [1.778757, 2.481689, 13.009426], [7.144942, 4.071911, 12.474838], [7.145202, 1.636515, 11.579529], [1.780546, 3.275603, 10.735189], [5.358223, 0.85736, 9.985606], [7.147507, 2.4588, 9.167558], [1.783543, 4.060655, 8.348252], [5.360535, 1.642485, 7.599656], [7.149537, 3.28104, 6.755791], [7.151365, 0.845541, 5.857463], [5.362555, 2.433787, 5.32605], [1.774479, 4.941885, 14.144515], [3.55848, 6.503048, 15.275766], [1.77095, 8.09095, 15.817399], [1.768818, 5.647006, 16.704871], [3.554819, 7.303736, 17.547603], [5.384011, 4.010395, 0.012577], [7.162576, 5.601495, 0.785298], [1.79344, 7.246363, 1.630997], [1.794151, 4.805351, 2.51058], [7.160836, 6.392695, 3.061186], [7.156568, 3.964837, 4.185744], [3.569315, 6.482101, 13.007633], [1.778682, 8.070695, 12.47765], [1.779493, 5.635739, 11.57993], [3.568815, 7.274812, 10.734763], [7.146382, 4.856072, 9.986572], [1.78226, 6.457548, 9.16762], [3.571318, 8.059845, 8.348701], [7.148289, 5.640303, 7.600639], [1.784941, 7.279766, 6.756203], [1.785555, 4.844419, 5.858419], [7.15067, 6.43374, 5.329046]]}, "relaxed_by_dft_angstrom": {"symbols": ["Cu", "Cu", "Cu", "Cu", "Cu", "Cu", "Cu", "Cu", "Cu", "Cu", "Cu", "Cu", "Cu", "Cu", "Cu", "Cu", "Cu", "Cu", "Cu", "Cu", "Cu", "Cu", "Cu", "Cu", "Cu", "Cu", "Cu", "Cu", "Cu", "Cu", "Cu", "Cu", "Cu", "Cu", "Cu", "Cu", "Cu", "Cu", "Cu", "Cu", "Cu", "Cu", "Cu", "Cu", "Cu", "Cu", "Cu", "Cu", "Ni", "Cu", "Cu", "Cu", "Cu", "Cu", "Cu", "Cu", "Cu", "Cu", "Cu", "Cu", "Cu", "Cu", "Cu", "Cu", "Cu", "Cu", "Cu", "Cu", "Cu", "Cu", "Cu", "Cu", "Cu", "Cu", "Cu", "Cu", "Cu", "Cu", "Cu", "Cu", "Cu", "Cu", "Cu", "Cu", "Cu", "Cu", "Cu", "Cu"], "cell": [[7.1536, 0.0, 0.0], [0.0, 7.997968, 0.0], [1.758593, 0.866447, 18.300013]], "positions": [[3.564001, 0.942598, 14.145614], [5.34622, 2.511326, 15.277948], [3.55054, 4.091827, 15.835481], [3.550103, 1.666128, 16.704659], [5.344964, 3.303781, 17.55189], [7.162457, 0.028034, 0.011074], [1.784171, 1.605659, 0.778564], [3.584553, 3.246274, 1.629569], [3.58317, 0.807469, 2.499871], [1.797376, 2.393241, 3.057293], [1.793824, 7.967918, 4.188954], [5.355884, 2.48451, 13.00863], [3.565794, 4.071753, 12.473908], [3.567824, 1.636585, 11.579402], [5.357968, 3.275255, 10.735177], [1.781091, 0.857345, 9.986721], [3.570198, 2.459163, 9.167492], [5.359563, 4.060427, 8.349021], [1.783371, 1.641871, 7.59951], [3.573006, 3.280983, 6.755042], [3.573941, 0.845888, 5.860166], [1.784831, 2.433906, 5.326239], [5.351293, 4.933626, 14.151946], [7.13415, 6.504692, 15.275915], [5.346114, 8.097984, 15.825828], [5.345667, 5.653699, 16.702732], [7.135059, 7.303624, 17.547931], [1.787653, 4.010249, 0.012259], [3.585169, 5.595164, 0.781982], [5.375239, 7.246126, 1.631454], [5.372397, 4.805142, 2.512333], [3.583377, 6.394207, 3.05676], [3.578102, 3.966146, 4.188842], [7.141849, 6.482559, 13.007645], [5.355039, 8.072257, 12.471841], [5.356553, 5.63463, 11.578745], [7.146409, 7.274929, 10.734417], [3.56969, 4.856263, 9.986318], [5.359013, 6.457901, 9.167215], [7.148002, 8.05968, 8.347507], [3.572182, 5.640741, 7.599582], [5.360849, 7.280142, 6.755873], [5.363151, 4.844499, 5.857497], [3.573625, 6.433036, 5.326257], [7.139187, 0.94198, 14.145716], [1.769427, 2.512279, 15.280954], [7.1433, 4.092224, 15.835215], [7.141091, 1.66483, 16.703424], [1.767926, 3.29938, 17.546434], [3.586087, 0.022176, 0.016226], [5.386521, 1.605266, 0.77824], [7.16114, 3.242236, 1.625311], [7.16003, 0.807093, 2.518233], [5.370272, 2.392708, 3.057164], [5.364226, 7.966081, 4.18862], [1.778757, 2.481689, 13.009426], [7.144942, 4.071911, 12.474838], [7.145202, 1.636515, 11.579529], [1.780546, 3.275603, 10.735189], [5.358223, 0.85736, 9.985606], [7.147507, 2.4588, 9.167558], [1.783543, 4.060655, 8.348252], [5.360535, 1.642485, 7.599656], [7.149537, 3.28104, 6.755791], [7.151365, 0.845541, 5.857463], [5.362555, 2.433787, 5.32605], [1.774479, 4.941885, 14.144515], [3.55848, 6.503048, 15.275766], [1.77095, 8.09095, 15.817399], [1.768818, 5.647006, 16.704871], [3.554819, 7.303736, 17.547603], [5.384011, 4.010395, 0.012577], [7.162576, 5.601495, 0.785298], [1.79344, 7.246363, 1.630997], [1.794151, 4.805351, 2.51058], [7.160836, 6.392695, 3.061186], [7.156568, 3.964837, 4.185744], [3.569315, 6.482101, 13.007633], [1.778682, 8.070695, 12.47765], [1.779493, 5.635739, 11.57993], [3.568815, 7.274812, 10.734763], [7.146382, 4.856072, 9.986572], [1.78226, 6.457548, 9.16762], [3.571318, 8.059845, 8.348701], [7.148289, 5.640303, 7.600639], [1.784941, 7.279766, 6.756203], [1.785555, 4.844419, 5.858419], [7.15067, 6.43374, 5.329046]]}}, {"cell": "Σ5(210) tilt boundary with one Ni", "site": "in place of one Cu, 0.0 Å from site 4, 12 neighbours at 2.42–2.65 Å and the next at 3.47", "energy_from_the_grain_eV": 0.046, "dft_version": "0.2.0", "k_mesh": [5, 4, 2], "energy_eV": -582755.1687183621, "stress_GPa": [[1.8266, -0.0006, -0.0395], [-0.0006, 2.4367, -0.0185], [-0.0395, -0.0185, 0.605]], "total_site_moment_bohr_magnetons": 0.0, "start_made_by": "relaxation in the learned potential PET-OMat", "start_angstrom": {"symbols": ["Cu", "Cu", "Cu", "Cu", "Cu", "Cu", "Cu", "Cu", "Cu", "Cu", "Cu", "Cu", "Cu", "Cu", "Cu", "Cu", "Cu", "Cu", "Cu", "Cu", "Cu", "Cu", "Cu", "Cu", "Cu", "Cu", "Cu", "Cu", "Cu", "Cu", "Cu", "Cu", "Cu", "Cu", "Cu", "Cu", "Cu", "Cu", "Cu", "Cu", "Cu", "Cu", "Cu", "Cu", "Cu", "Cu", "Cu", "Cu", "Cu", "Cu", "Cu", "Cu", "Cu", "Cu", "Cu", "Cu", "Cu", "Cu", "Cu", "Cu", "Cu", "Cu", "Cu", "Cu", "Cu", "Cu", "Cu", "Cu", "Cu", "Cu", "Cu", "Cu", "Cu", "Ni", "Cu", "Cu", "Cu", "Cu", "Cu", "Cu", "Cu", "Cu", "Cu", "Cu", "Cu", "Cu", "Cu", "Cu"], "cell": [[7.1536, 0.0, 0.0], [0.0, 7.997968, 0.0], [1.758593, 0.866447, 18.300013]], "positions": [[3.563601, 0.943715, 14.145027], [5.346954, 2.505835, 15.276802], [3.558877, 4.092541, 15.819912], [3.556915, 1.653809, 16.704092], [5.344195, 3.299102, 17.552405], [7.168188, 0.00999, 0.027096], [1.796481, 1.58475, 0.793202], [3.586779, 3.244421, 1.635548], [3.570745, 0.799455, 2.500925], [1.795344, 2.399979, 3.060238], [1.791181, 7.960257, 4.173231], [5.356846, 2.488058, 13.007359], [3.566474, 4.075584, 12.474405], [3.567787, 1.639761, 11.579088], [5.357884, 3.278438, 10.73337], [1.781434, 0.859641, 9.984991], [3.570375, 2.461343, 9.166819], [5.359775, 4.063241, 8.346433], [1.783528, 1.643348, 7.599544], [3.574066, 3.282636, 6.755226], [3.571749, 0.846169, 5.857669], [1.785483, 2.435255, 5.328666], [5.351937, 4.941703, 14.14388], [7.133776, 6.507285, 15.277087], [5.34577, 8.093134, 15.822642], [5.345764, 5.652315, 16.704366], [7.133206, 7.299546, 17.553836], [1.797151, 4.009448, 0.019706], [3.578069, 5.599387, 0.789307], [5.372471, 7.239602, 1.638847], [5.371157, 4.808838, 2.529268], [3.568652, 6.399987, 3.054619], [3.573592, 3.965091, 4.190394], [7.143597, 6.48734, 13.007413], [5.354826, 8.074989, 12.471173], [5.356499, 5.638589, 11.577541], [7.146331, 7.277309, 10.733247], [3.570001, 4.858993, 9.984964], [5.359067, 6.460599, 9.165144], [7.147965, 8.061414, 8.346585], [3.572706, 5.643301, 7.597822], [5.361491, 7.282771, 6.751988], [5.363011, 4.844629, 5.850774], [3.575055, 6.432599, 5.323974], [7.13971, 0.943264, 14.144171], [1.768998, 2.5057, 15.276661], [7.135355, 4.09318, 15.820374], [7.134452, 1.651516, 16.706598], [1.768599, 3.29929, 17.55209], [3.580009, 0.010466, 0.027553], [5.373856, 1.592703, 0.785841], [7.158658, 3.244714, 1.635774], [7.172161, 0.799412, 2.501174], [5.371988, 2.382568, 3.05941], [5.366856, 7.967388, 4.184172], [1.77806, 2.488319, 13.007669], [7.14448, 4.076197, 12.472443], [7.145465, 1.639231, 11.577792], [1.780827, 3.27871, 10.733933], [5.358057, 0.859827, 9.985151], [7.147479, 2.461229, 9.166352], [1.783474, 4.062631, 8.347743], [5.360467, 1.643756, 7.600015], [7.148594, 3.28266, 6.755106], [7.153536, 0.846273, 5.85684], [5.361975, 2.432253, 5.32697], [1.774048, 4.944119, 14.14486], [3.558755, 6.505613, 15.278584], [1.771356, 8.091896, 15.819985], [1.76861, 5.652594, 16.703798], [3.556213, 7.301343, 17.559257], [5.37416, 4.017641, 0.024469], [7.169191, 5.599301, 0.789173], [1.795844, 7.233654, 1.629755], [1.795061, 4.81258, 2.50331], [7.175159, 6.399557, 3.054185], [7.160929, 3.964993, 4.189883], [3.567733, 6.486357, 13.007791], [1.779067, 8.074626, 12.474006], [1.779724, 5.638758, 11.577788], [3.569052, 7.277353, 10.733331], [7.146238, 4.859073, 9.984505], [1.782352, 6.460302, 9.165296], [3.571501, 8.061445, 8.346677], [7.147886, 5.643324, 7.597724], [1.784417, 7.28259, 6.75115], [1.785747, 4.846232, 5.862324], [7.149343, 6.432844, 5.323425]]}, "relaxed_by_dft_angstrom": {"symbols": ["Cu", "Cu", "Cu", "Cu", "Cu", "Cu", "Cu", "Cu", "Cu", "Cu", "Cu", "Cu", "Cu", "Cu", "Cu", "Cu", "Cu", "Cu", "Cu", "Cu", "Cu", "Cu", "Cu", "Cu", "Cu", "Cu", "Cu", "Cu", "Cu", "Cu", "Cu", "Cu", "Cu", "Cu", "Cu", "Cu", "Cu", "Cu", "Cu", "Cu", "Cu", "Cu", "Cu", "Cu", "Cu", "Cu", "Cu", "Cu", "Cu", "Cu", "Cu", "Cu", "Cu", "Cu", "Cu", "Cu", "Cu", "Cu", "Cu", "Cu", "Cu", "Cu", "Cu", "Cu", "Cu", "Cu", "Cu", "Cu", "Cu", "Cu", "Cu", "Cu", "Cu", "Ni", "Cu", "Cu", "Cu", "Cu", "Cu", "Cu", "Cu", "Cu", "Cu", "Cu", "Cu", "Cu", "Cu", "Cu"], "cell": [[7.1536, 0.0, 0.0], [0.0, 7.997968, 0.0], [1.758593, 0.866447, 18.300013]], "positions": [[3.563601, 0.943715, 14.145027], [5.346954, 2.505835, 15.276802], [3.558877, 4.092541, 15.819912], [3.556915, 1.653809, 16.704092], [5.344195, 3.299102, 17.552405], [7.168188, 0.00999, 0.027096], [1.796481, 1.58475, 0.793202], [3.586779, 3.244421, 1.635548], [3.570745, 0.799455, 2.500925], [1.795344, 2.399979, 3.060238], [1.791181, 7.960257, 4.173231], [5.356846, 2.488058, 13.007359], [3.566474, 4.075584, 12.474405], [3.567787, 1.639761, 11.579088], [5.357884, 3.278438, 10.73337], [1.781434, 0.859641, 9.984991], [3.570375, 2.461343, 9.166819], [5.359775, 4.063241, 8.346433], [1.783528, 1.643348, 7.599544], [3.574066, 3.282636, 6.755226], [3.571749, 0.846169, 5.857669], [1.785483, 2.435255, 5.328666], [5.351937, 4.941703, 14.14388], [7.133776, 6.507285, 15.277087], [5.34577, 8.093134, 15.822642], [5.345764, 5.652315, 16.704366], [7.133206, 7.299546, 17.553836], [1.797151, 4.009448, 0.019706], [3.578069, 5.599387, 0.789307], [5.372471, 7.239602, 1.638847], [5.371157, 4.808838, 2.529268], [3.568652, 6.399987, 3.054619], [3.573592, 3.965091, 4.190394], [7.143597, 6.48734, 13.007413], [5.354826, 8.074989, 12.471173], [5.356499, 5.638589, 11.577541], [7.146331, 7.277309, 10.733247], [3.570001, 4.858993, 9.984964], [5.359067, 6.460599, 9.165144], [7.147965, 8.061414, 8.346585], [3.572706, 5.643301, 7.597822], [5.361491, 7.282771, 6.751988], [5.363011, 4.844629, 5.850774], [3.575055, 6.432599, 5.323974], [7.13971, 0.943264, 14.144171], [1.768998, 2.5057, 15.276661], [7.135355, 4.09318, 15.820374], [7.134452, 1.651516, 16.706598], [1.768599, 3.29929, 17.55209], [3.580009, 0.010466, 0.027553], [5.373856, 1.592703, 0.785841], [7.158658, 3.244714, 1.635774], [7.172161, 0.799412, 2.501174], [5.371988, 2.382568, 3.05941], [5.366856, 7.967388, 4.184172], [1.77806, 2.488319, 13.007669], [7.14448, 4.076197, 12.472443], [7.145465, 1.639231, 11.577792], [1.780827, 3.27871, 10.733933], [5.358057, 0.859827, 9.985151], [7.147479, 2.461229, 9.166352], [1.783474, 4.062631, 8.347743], [5.360467, 1.643756, 7.600015], [7.148594, 3.28266, 6.755106], [7.153536, 0.846273, 5.85684], [5.361975, 2.432253, 5.32697], [1.774048, 4.944119, 14.14486], [3.558755, 6.505613, 15.278584], [1.771356, 8.091896, 15.819985], [1.76861, 5.652594, 16.703798], [3.556213, 7.301343, 17.559257], [5.37416, 4.017641, 0.024469], [7.169191, 5.599301, 0.789173], [1.795844, 7.233654, 1.629755], [1.795061, 4.81258, 2.50331], [7.175159, 6.399557, 3.054185], [7.160929, 3.964993, 4.189883], [3.567733, 6.486357, 13.007791], [1.779067, 8.074626, 12.474006], [1.779724, 5.638758, 11.577788], [3.569052, 7.277353, 10.733331], [7.146238, 4.859073, 9.984505], [1.782352, 6.460302, 9.165296], [3.571501, 8.061445, 8.346677], [7.147886, 5.643324, 7.597724], [1.784417, 7.28259, 6.75115], [1.785747, 4.846232, 5.862324], [7.149343, 6.432844, 5.323425]]}}, {"cell": "Σ5(210) tilt boundary with one Ni", "site": "in place of one Cu, 0.1 Å from site 2, 11 neighbours at 2.43–2.60 Å and the next at 3.40", "energy_from_the_grain_eV": 0.067, "dft_version": "0.2.0", "k_mesh": [5, 4, 2], "energy_eV": -582755.147153071, "stress_GPa": [[1.8527, 0.0011, -0.0444], [0.0011, 2.4909, 0.0268], [-0.0444, 0.0268, 0.5665]], "total_site_moment_bohr_magnetons": 0.0, "start_made_by": "relaxation in the learned potential PET-OMat", "start_angstrom": {"symbols": ["Cu", "Cu", "Cu", "Cu", "Cu", "Cu", "Cu", "Cu", "Cu", "Cu", "Cu", "Cu", "Cu", "Cu", "Cu", "Cu", "Cu", "Cu", "Cu", "Cu", "Cu", "Cu", "Cu", "Cu", "Cu", "Cu", "Cu", "Cu", "Cu", "Cu", "Cu", "Cu", "Cu", "Cu", "Cu", "Cu", "Cu", "Cu", "Cu", "Cu", "Cu", "Cu", "Cu", "Cu", "Cu", "Cu", "Cu", "Cu", "Cu", "Cu", "Cu", "Cu", "Cu", "Cu", "Cu", "Cu", "Cu", "Cu", "Cu", "Cu", "Cu", "Cu", "Cu", "Cu", "Cu", "Cu", "Cu", "Cu", "Cu", "Cu", "Cu", "Cu", "Cu", "Cu", "Cu", "Cu", "Cu", "Cu", "Cu", "Cu", "Cu", "Cu", "Cu", "Cu", "Cu", "Cu", "Ni", "Cu"], "cell": [[7.1536, 0.0, 0.0], [0.0, 7.997968, 0.0], [1.758593, 0.866447, 18.300013]], "positions": [[3.564064, 0.945287, 14.142061], [5.346, 2.514499, 15.274173], [3.558377, 4.101291, 15.820538], [3.55704, 1.664091, 16.703148], [5.345768, 3.310691, 17.551123], [7.162151, 0.024491, 0.018378], [1.796644, 1.606309, 0.789349], [3.583945, 3.253477, 1.640239], [3.5864, 0.813431, 2.519335], [1.795453, 2.397184, 3.065267], [1.790365, 7.971068, 4.189107], [5.356125, 2.48268, 13.004979], [3.567312, 4.070127, 12.470829], [3.567962, 1.632702, 11.575934], [5.357783, 3.270701, 10.731295], [1.7815, 0.850694, 9.979952], [3.57034, 2.450573, 9.164423], [5.359641, 4.052719, 8.345975], [1.783436, 1.631411, 7.594987], [3.574208, 3.27763, 6.755481], [3.569673, 0.836703, 5.85019], [1.785276, 2.450586, 5.333763], [5.35114, 4.943457, 14.14213], [7.13431, 6.512923, 15.271351], [5.346249, 8.100374, 15.818141], [5.346228, 5.662098, 16.701066], [7.133459, 7.308992, 17.547084], [1.797249, 4.024276, 0.020337], [3.58663, 5.603971, 0.78729], [5.372752, 7.248391, 1.635568], [5.371408, 4.810077, 2.532154], [3.583158, 6.4, 3.061249], [3.549911, 3.98375, 4.212317], [7.144194, 6.482875, 13.002525], [5.355069, 8.069292, 12.468212], [5.356808, 5.63269, 11.574384], [7.146168, 7.269753, 10.728198], [3.569837, 4.850047, 9.983825], [5.358889, 6.45114, 9.158594], [7.146259, 8.051543, 8.341265], [3.569312, 5.631665, 7.598243], [5.361407, 7.268847, 6.738058], [5.362759, 4.84212, 5.853364], [3.548179, 6.406112, 5.327235], [7.139589, 0.944501, 14.142033], [1.769837, 2.514053, 15.273324], [7.13539, 4.101473, 15.817855], [7.134241, 1.66355, 16.701053], [1.766851, 3.310629, 17.550832], [3.586289, 0.024611, 0.018519], [5.373752, 1.604698, 0.789791], [7.161306, 3.253248, 1.640037], [7.156648, 0.813453, 2.51963], [5.372257, 2.406114, 3.064649], [5.367013, 7.951959, 4.196158], [1.7792, 2.483755, 13.003546], [7.143999, 4.070433, 12.471365], [7.145372, 1.632632, 11.575813], [1.780643, 3.27114, 10.726387], [5.358185, 0.851295, 9.981986], [7.147539, 2.450425, 9.164138], [1.783028, 4.053729, 8.336171], [5.360219, 1.633222, 7.595112], [7.148243, 3.277686, 6.755409], [7.155729, 0.836696, 5.849879], [5.362062, 2.431338, 5.328533], [1.775268, 4.943821, 14.140269], [3.557706, 6.512135, 15.27215], [1.770416, 8.100259, 15.817129], [1.768204, 5.662037, 16.700519], [3.556324, 7.308977, 17.548239], [5.374169, 4.023715, 0.022123], [7.160652, 5.603727, 0.787072], [1.795944, 7.251823, 1.63406], [1.794807, 4.813404, 2.517452], [7.160969, 6.400081, 3.060926], [7.183794, 3.984392, 4.21168], [3.567642, 6.481974, 13.002979], [1.779167, 8.070483, 12.469821], [1.779752, 5.631406, 11.574658], [3.569281, 7.26972, 10.72855], [7.146435, 4.849916, 9.983651], [1.782326, 6.449977, 9.16452], [3.573636, 8.051438, 8.341154], [7.150969, 5.63178, 7.598366], [1.784561, 7.267821, 6.756397], [1.785691, 4.835459, 5.917522], [7.176253, 6.405949, 5.32715]]}, "relaxed_by_dft_angstrom": {"symbols": ["Cu", "Cu", "Cu", "Cu", "Cu", "Cu", "Cu", "Cu", "Cu", "Cu", "Cu", "Cu", "Cu", "Cu", "Cu", "Cu", "Cu", "Cu", "Cu", "Cu", "Cu", "Cu", "Cu", "Cu", "Cu", "Cu", "Cu", "Cu", "Cu", "Cu", "Cu", "Cu", "Cu", "Cu", "Cu", "Cu", "Cu", "Cu", "Cu", "Cu", "Cu", "Cu", "Cu", "Cu", "Cu", "Cu", "Cu", "Cu", "Cu", "Cu", "Cu", "Cu", "Cu", "Cu", "Cu", "Cu", "Cu", "Cu", "Cu", "Cu", "Cu", "Cu", "Cu", "Cu", "Cu", "Cu", "Cu", "Cu", "Cu", "Cu", "Cu", "Cu", "Cu", "Cu", "Cu", "Cu", "Cu", "Cu", "Cu", "Cu", "Cu", "Cu", "Cu", "Cu", "Cu", "Cu", "Ni", "Cu"], "cell": [[7.1536, 0.0, 0.0], [0.0, 7.997968, 0.0], [1.758593, 0.866447, 18.300013]], "positions": [[3.564064, 0.945287, 14.142061], [5.346, 2.514499, 15.274173], [3.558377, 4.101291, 15.820538], [3.55704, 1.664091, 16.703148], [5.345768, 3.310691, 17.551123], [7.162151, 0.024491, 0.018378], [1.796644, 1.606309, 0.789349], [3.583945, 3.253477, 1.640239], [3.5864, 0.813431, 2.519335], [1.795453, 2.397184, 3.065267], [1.790365, 7.971068, 4.189107], [5.356125, 2.48268, 13.004979], [3.567312, 4.070127, 12.470829], [3.567962, 1.632702, 11.575934], [5.357783, 3.270701, 10.731295], [1.7815, 0.850694, 9.979952], [3.57034, 2.450573, 9.164423], [5.359641, 4.052719, 8.345975], [1.783436, 1.631411, 7.594987], [3.574208, 3.27763, 6.755481], [3.569673, 0.836703, 5.85019], [1.785276, 2.450586, 5.333763], [5.35114, 4.943457, 14.14213], [7.13431, 6.512923, 15.271351], [5.346249, 8.100374, 15.818141], [5.346228, 5.662098, 16.701066], [7.133459, 7.308992, 17.547084], [1.797249, 4.024276, 0.020337], [3.58663, 5.603971, 0.78729], [5.372752, 7.248391, 1.635568], [5.371408, 4.810077, 2.532154], [3.583158, 6.4, 3.061249], [3.549911, 3.98375, 4.212317], [7.144194, 6.482875, 13.002525], [5.355069, 8.069292, 12.468212], [5.356808, 5.63269, 11.574384], [7.146168, 7.269753, 10.728198], [3.569837, 4.850047, 9.983825], [5.358889, 6.45114, 9.158594], [7.146259, 8.051543, 8.341265], [3.569312, 5.631665, 7.598243], [5.361407, 7.268847, 6.738058], [5.362759, 4.84212, 5.853364], [3.548179, 6.406112, 5.327235], [7.139589, 0.944501, 14.142033], [1.769837, 2.514053, 15.273324], [7.13539, 4.101473, 15.817855], [7.134241, 1.66355, 16.701053], [1.766851, 3.310629, 17.550832], [3.586289, 0.024611, 0.018519], [5.373752, 1.604698, 0.789791], [7.161306, 3.253248, 1.640037], [7.156648, 0.813453, 2.51963], [5.372257, 2.406114, 3.064649], [5.367013, 7.951959, 4.196158], [1.7792, 2.483755, 13.003546], [7.143999, 4.070433, 12.471365], [7.145372, 1.632632, 11.575813], [1.780643, 3.27114, 10.726387], [5.358185, 0.851295, 9.981986], [7.147539, 2.450425, 9.164138], [1.783028, 4.053729, 8.336171], [5.360219, 1.633222, 7.595112], [7.148243, 3.277686, 6.755409], [7.155729, 0.836696, 5.849879], [5.362062, 2.431338, 5.328533], [1.775268, 4.943821, 14.140269], [3.557706, 6.512135, 15.27215], [1.770416, 8.100259, 15.817129], [1.768204, 5.662037, 16.700519], [3.556324, 7.308977, 17.548239], [5.374169, 4.023715, 0.022123], [7.160652, 5.603727, 0.787072], [1.795944, 7.251823, 1.63406], [1.794807, 4.813404, 2.517452], [7.160969, 6.400081, 3.060926], [7.183794, 3.984392, 4.21168], [3.567642, 6.481974, 13.002979], [1.779167, 8.070483, 12.469821], [1.779752, 5.631406, 11.574658], [3.569281, 7.26972, 10.72855], [7.146435, 4.849916, 9.983651], [1.782326, 6.449977, 9.16452], [3.573636, 8.051438, 8.341154], [7.150969, 5.63178, 7.598366], [1.784561, 7.267821, 6.756397], [1.785691, 4.835459, 5.917522], [7.176253, 6.405949, 5.32715]]}}, {"cell": "Σ5(210) tilt boundary with one Ni", "site": "interstitial, 11 neighbours at 2.25–2.90 Å and the next at 3.55", "energy_from_the_grain_eV": 0.228, "dft_version": "0.2.0", "k_mesh": [5, 4, 2], "energy_eV": -589386.1646335748, "stress_GPa": [[0.1979, 0.0063, -0.0627], [0.0063, 0.8154, 0.0046], [-0.0627, 0.0046, -1.3819]], "total_site_moment_bohr_magnetons": 0.0, "start_made_by": "relaxation in the learned potential PET-OMat", "start_angstrom": {"symbols": ["Cu", "Cu", "Cu", "Cu", "Cu", "Cu", "Cu", "Cu", "Cu", "Cu", "Cu", "Cu", "Cu", "Cu", "Cu", "Cu", "Cu", "Cu", "Cu", "Cu", "Cu", "Cu", "Cu", "Cu", "Cu", "Cu", "Cu", "Cu", "Cu", "Cu", "Cu", "Cu", "Cu", "Cu", "Cu", "Cu", "Cu", "Cu", "Cu", "Cu", "Cu", "Cu", "Cu", "Cu", "Cu", "Cu", "Cu", "Cu", "Cu", "Cu", "Cu", "Cu", "Cu", "Cu", "Cu", "Cu", "Cu", "Cu", "Cu", "Cu", "Cu", "Cu", "Cu", "Cu", "Cu", "Cu", "Cu", "Cu", "Cu", "Cu", "Cu", "Cu", "Cu", "Cu", "Cu", "Cu", "Cu", "Cu", "Cu", "Cu", "Cu", "Cu", "Cu", "Cu", "Cu", "Cu", "Cu", "Cu", "Ni"], "cell": [[7.1536, 0.0, 0.0], [0.0, 7.997968, 0.0], [1.758593, 0.866447, 18.300013]], "positions": [[3.564739, 0.698601, 14.133934], [5.501404, 2.474216, 15.310695], [3.554478, 4.152188, 16.1381], [3.556158, 1.67744, 16.635198], [5.369554, 3.302312, 17.604342], [7.184837, 0.018274, 0.032346], [1.795704, 1.606598, 0.786036], [3.588943, 3.261671, 1.678819], [3.577617, 0.820809, 2.52633], [1.793523, 2.401998, 3.065419], [1.786555, 7.980092, 4.189809], [5.480152, 2.446499, 12.975522], [3.567094, 4.117377, 12.170217], [3.565445, 1.644665, 11.631849], [5.377857, 3.265472, 10.682137], [1.801496, 0.851684, 9.96887], [3.567574, 2.46304, 9.165013], [5.360045, 4.07033, 8.307496], [1.788708, 1.650213, 7.591548], [3.567613, 3.294398, 6.751602], [3.571912, 0.8649, 5.84628], [1.785222, 2.447988, 5.327995], [5.344396, 4.880405, 14.145835], [7.132736, 6.488881, 15.272586], [5.348228, 8.064678, 15.850288], [5.36083, 5.682333, 16.762945], [7.132378, 7.291625, 17.574566], [1.795291, 4.053953, 0.141197], [3.586276, 5.616025, 0.821577], [5.372041, 7.258061, 1.640725], [5.370074, 4.823272, 2.561153], [3.588973, 6.417658, 3.065254], [3.581304, 3.96997, 4.206294], [7.142311, 6.455777, 13.001745], [5.358376, 8.034811, 12.434686], [5.371062, 5.653495, 11.514381], [7.144362, 7.260844, 10.702571], [3.568445, 4.884354, 9.879761], [5.357931, 6.473821, 9.123538], [7.146766, 8.07173, 8.331101], [3.569268, 5.65886, 7.553508], [5.360469, 7.302058, 6.735143], [5.359127, 4.866989, 5.834189], [3.571173, 6.460743, 5.314976], [7.136763, 0.839405, 14.137636], [1.613793, 2.477343, 15.309451], [7.133172, 4.141092, 15.917636], [7.133871, 1.61398, 16.797533], [1.739875, 3.302422, 17.604489], [3.561372, 0.018309, 0.032898], [5.371864, 1.597888, 0.832499], [7.153143, 3.261311, 1.678368], [7.162208, 0.82114, 2.524312], [5.370689, 2.400354, 3.087801], [5.367343, 7.984183, 4.189732], [1.646793, 2.443644, 12.974514], [7.141578, 4.099989, 12.383825], [7.141617, 1.595541, 11.49304], [1.756512, 3.265909, 10.683326], [5.333114, 0.850603, 9.969835], [7.146016, 2.455878, 9.125084], [1.778855, 4.071537, 8.309126], [5.350532, 1.648515, 7.597371], [7.151049, 3.296784, 6.740692], [7.14916, 0.866589, 5.850039], [5.358134, 2.451417, 5.344176], [1.778673, 4.88107, 14.146286], [3.556401, 6.443116, 15.284854], [1.766193, 8.065886, 15.846311], [1.750017, 5.684044, 16.76374], [3.554439, 7.309284, 17.553867], [5.372693, 4.029941, 0.085611], [7.157904, 5.616701, 0.82474], [1.793711, 7.251758, 1.650203], [1.792353, 4.82994, 2.586646], [7.152046, 6.418378, 3.071682], [7.149217, 3.969403, 4.205538], [3.566093, 6.418408, 12.994271], [1.771854, 8.034279, 12.435552], [1.762163, 5.652873, 11.515441], [3.566635, 7.272355, 10.72484], [7.144494, 4.860129, 9.927016], [1.779146, 6.473583, 9.124612], [3.568641, 8.063413, 8.327938], [7.147305, 5.655824, 7.571989], [1.781242, 7.301095, 6.736099], [1.785402, 4.864675, 5.826887], [7.148902, 6.454868, 5.32428], [3.560572, 3.064014, 14.163937]]}, "relaxed_by_dft_angstrom": {"symbols": ["Cu", "Cu", "Cu", "Cu", "Cu", "Cu", "Cu", "Cu", "Cu", "Cu", "Cu", "Cu", "Cu", "Cu", "Cu", "Cu", "Cu", "Cu", "Cu", "Cu", "Cu", "Cu", "Cu", "Cu", "Cu", "Cu", "Cu", "Cu", "Cu", "Cu", "Cu", "Cu", "Cu", "Cu", "Cu", "Cu", "Cu", "Cu", "Cu", "Cu", "Cu", "Cu", "Cu", "Cu", "Cu", "Cu", "Cu", "Cu", "Cu", "Cu", "Cu", "Cu", "Cu", "Cu", "Cu", "Cu", "Cu", "Cu", "Cu", "Cu", "Cu", "Cu", "Cu", "Cu", "Cu", "Cu", "Cu", "Cu", "Cu", "Cu", "Cu", "Cu", "Cu", "Cu", "Cu", "Cu", "Cu", "Cu", "Cu", "Cu", "Cu", "Cu", "Cu", "Cu", "Cu", "Cu", "Cu", "Cu", "Ni"], "cell": [[7.1536, 0.0, 0.0], [0.0, 7.997968, 0.0], [1.758593, 0.866447, 18.300013]], "positions": [[3.564739, 0.698601, 14.133934], [5.501404, 2.474216, 15.310695], [3.554478, 4.152188, 16.1381], [3.556158, 1.67744, 16.635198], [5.369554, 3.302312, 17.604342], [7.184837, 0.018274, 0.032346], [1.795704, 1.606598, 0.786036], [3.588943, 3.261671, 1.678819], [3.577617, 0.820809, 2.52633], [1.793523, 2.401998, 3.065419], [1.786555, 7.980092, 4.189809], [5.480152, 2.446499, 12.975522], [3.567094, 4.117377, 12.170217], [3.565445, 1.644665, 11.631849], [5.377857, 3.265472, 10.682137], [1.801496, 0.851684, 9.96887], [3.567574, 2.46304, 9.165013], [5.360045, 4.07033, 8.307496], [1.788708, 1.650213, 7.591548], [3.567613, 3.294398, 6.751602], [3.571912, 0.8649, 5.84628], [1.785222, 2.447988, 5.327995], [5.344396, 4.880405, 14.145835], [7.132736, 6.488881, 15.272586], [5.348228, 8.064678, 15.850288], [5.36083, 5.682333, 16.762945], [7.132378, 7.291625, 17.574566], [1.795291, 4.053953, 0.141197], [3.586276, 5.616025, 0.821577], [5.372041, 7.258061, 1.640725], [5.370074, 4.823272, 2.561153], [3.588973, 6.417658, 3.065254], [3.581304, 3.96997, 4.206294], [7.142311, 6.455777, 13.001745], [5.358376, 8.034811, 12.434686], [5.371062, 5.653495, 11.514381], [7.144362, 7.260844, 10.702571], [3.568445, 4.884354, 9.879761], [5.357931, 6.473821, 9.123538], [7.146766, 8.07173, 8.331101], [3.569268, 5.65886, 7.553508], [5.360469, 7.302058, 6.735143], [5.359127, 4.866989, 5.834189], [3.571173, 6.460743, 5.314976], [7.136763, 0.839405, 14.137636], [1.613793, 2.477343, 15.309451], [7.133172, 4.141092, 15.917636], [7.133871, 1.61398, 16.797533], [1.739875, 3.302422, 17.604489], [3.561372, 0.018309, 0.032898], [5.371864, 1.597888, 0.832499], [7.153143, 3.261311, 1.678368], [7.162208, 0.82114, 2.524312], [5.370689, 2.400354, 3.087801], [5.367343, 7.984183, 4.189732], [1.646793, 2.443644, 12.974514], [7.141578, 4.099989, 12.383825], [7.141617, 1.595541, 11.49304], [1.756512, 3.265909, 10.683326], [5.333114, 0.850603, 9.969835], [7.146016, 2.455878, 9.125084], [1.778855, 4.071537, 8.309126], [5.350532, 1.648515, 7.597371], [7.151049, 3.296784, 6.740692], [7.14916, 0.866589, 5.850039], [5.358134, 2.451417, 5.344176], [1.778673, 4.88107, 14.146286], [3.556401, 6.443116, 15.284854], [1.766193, 8.065886, 15.846311], [1.750017, 5.684044, 16.76374], [3.554439, 7.309284, 17.553867], [5.372693, 4.029941, 0.085611], [7.157904, 5.616701, 0.82474], [1.793711, 7.251758, 1.650203], [1.792353, 4.82994, 2.586646], [7.152046, 6.418378, 3.071682], [7.149217, 3.969403, 4.205538], [3.566093, 6.418408, 12.994271], [1.771854, 8.034279, 12.435552], [1.762163, 5.652873, 11.515441], [3.566635, 7.272355, 10.72484], [7.144494, 4.860129, 9.927016], [1.779146, 6.473583, 9.124612], [3.568641, 8.063413, 8.327938], [7.147305, 5.655824, 7.571989], [1.781242, 7.301095, 6.736099], [1.785402, 4.864675, 5.826887], [7.148902, 6.454868, 5.32428], [3.560572, 3.064014, 14.163937]]}}, {"cell": "clean Σ9(221) tilt boundary", "dft_version": "0.2.0", "k_mesh": [4, 4, 2], "energy_eV": -636592.3994712739, "stress_GPa": [[0.9708, -0.0, -0.0], [-0.0, -0.3315, -0.0619], [-0.0, -0.0619, -0.0917]], "total_site_moment_bohr_magnetons": 0.0, "start_made_by": "relaxation in the learned potential PET-OMat", "start_angstrom": {"symbols": ["Cu", "Cu", "Cu", "Cu", "Cu", "Cu", "Cu", "Cu", "Cu", "Cu", "Cu", "Cu", "Cu", "Cu", "Cu", "Cu", "Cu", "Cu", "Cu", "Cu", "Cu", "Cu", "Cu", "Cu", "Cu", "Cu", "Cu", "Cu", "Cu", "Cu", "Cu", "Cu", "Cu", "Cu", "Cu", "Cu", "Cu", "Cu", "Cu", "Cu", "Cu", "Cu", "Cu", "Cu", "Cu", "Cu", "Cu", "Cu", "Cu", "Cu", "Cu", "Cu", "Cu", "Cu", "Cu", "Cu", "Cu", "Cu", "Cu", "Cu", "Cu", "Cu", "Cu", "Cu", "Cu", "Cu", "Cu", "Cu", "Cu", "Cu", "Cu", "Cu", "Cu", "Cu", "Cu", "Cu", "Cu", "Cu", "Cu", "Cu", "Cu", "Cu", "Cu", "Cu", "Cu", "Cu", "Cu", "Cu", "Cu", "Cu", "Cu", "Cu", "Cu", "Cu", "Cu", "Cu"], "cell": [[7.587539, -0.0, -0.0], [-0.0, 7.587539, -0.0], [-0.0, 2.402721, 19.598203]], "positions": [[5.68812, 9.375625, 15.15162], [6.95271, 3.921961, 15.783178], [5.68812, 6.052104, 16.300645], [6.95271, 8.132839, 16.919518], [5.68812, 2.650113, 17.546011], [6.95271, 4.77967, 18.116128], [5.68812, 6.873918, 18.711357], [6.95271, 8.972831, 19.317715], [0.629761, 1.107482, 0.306869], [1.894351, 3.206395, 0.913228], [0.629761, 5.300643, 1.508456], [1.894351, 7.430201, 2.078573], [0.629761, 1.947474, 2.705067], [1.894351, 4.02821, 3.323939], [0.629761, 6.158352, 3.841406], [1.894351, 0.704688, 4.472964], [6.95271, 7.332763, 14.467547], [6.95271, 3.095107, 13.490438], [5.68812, 5.159107, 13.942937], [0.629761, 6.926762, 12.363475], [6.95271, 8.973816, 11.868933], [0.629761, 3.618457, 11.425226], [6.95271, 5.651525, 10.679329], [0.629761, 7.741264, 10.023437], [6.95271, 2.33905, 9.601147], [0.629761, 4.428788, 8.945255], [6.95271, 6.461857, 8.199358], [0.629761, 1.106497, 7.755652], [6.95271, 3.153552, 7.26111], [1.894351, 4.921206, 5.681647], [0.629761, 6.985206, 6.134146], [0.629761, 2.74755, 5.157038], [0.629761, 9.375625, 15.15162], [1.894351, 3.921961, 15.783178], [0.629761, 6.052104, 16.300645], [1.894351, 8.132839, 16.919518], [0.629761, 2.650113, 17.546011], [1.894351, 4.77967, 18.116128], [0.629761, 6.873918, 18.711357], [1.894351, 8.972831, 19.317715], [3.15894, 1.107482, 0.306869], [4.42353, 3.206395, 0.913228], [3.15894, 5.300643, 1.508456], [4.42353, 7.430201, 2.078573], [3.15894, 1.947474, 2.705067], [4.42353, 4.02821, 3.323939], [3.15894, 6.158352, 3.841406], [4.42353, 0.704688, 4.472964], [1.894351, 7.332763, 14.467547], [1.894351, 3.095107, 13.490438], [0.629761, 5.159107, 13.942937], [3.15894, 6.926762, 12.363475], [1.894351, 8.973816, 11.868933], [3.15894, 3.618457, 11.425226], [1.894351, 5.651525, 10.679329], [3.15894, 7.741264, 10.023437], [1.894351, 2.33905, 9.601147], [3.15894, 4.428788, 8.945255], [1.894351, 6.461857, 8.199358], [3.15894, 1.106497, 7.755652], [1.894351, 3.153552, 7.26111], [4.42353, 4.921206, 5.681647], [3.15894, 6.985206, 6.134146], [3.15894, 2.74755, 5.157038], [3.15894, 9.375625, 15.15162], [4.42353, 3.921961, 15.783178], [3.15894, 6.052104, 16.300645], [4.42353, 8.132839, 16.919518], [3.15894, 2.650113, 17.546011], [4.42353, 4.77967, 18.116128], [3.15894, 6.873918, 18.711357], [4.42353, 8.972831, 19.317715], [5.68812, 1.107482, 0.306869], [6.95271, 3.206395, 0.913228], [5.68812, 5.300643, 1.508456], [6.95271, 7.430201, 2.078573], [5.68812, 1.947474, 2.705067], [6.95271, 4.02821, 3.323939], [5.68812, 6.158352, 3.841406], [6.95271, 0.704688, 4.472964], [4.42353, 7.332763, 14.467547], [4.42353, 3.095107, 13.490438], [3.15894, 5.159107, 13.942937], [5.68812, 6.926762, 12.363475], [4.42353, 8.973816, 11.868933], [5.68812, 3.618457, 11.425226], [4.42353, 5.651525, 10.679329], [5.68812, 7.741264, 10.023437], [4.42353, 2.33905, 9.601147], [5.68812, 4.428788, 8.945255], [4.42353, 6.461857, 8.199358], [5.68812, 1.106497, 7.755652], [4.42353, 3.153552, 7.26111], [6.95271, 4.921206, 5.681647], [5.68812, 6.985206, 6.134146], [5.68812, 2.74755, 5.157038]]}, "relaxed_by_dft_angstrom": {"symbols": ["Cu", "Cu", "Cu", "Cu", "Cu", "Cu", "Cu", "Cu", "Cu", "Cu", "Cu", "Cu", "Cu", "Cu", "Cu", "Cu", "Cu", "Cu", "Cu", "Cu", "Cu", "Cu", "Cu", "Cu", "Cu", "Cu", "Cu", "Cu", "Cu", "Cu", "Cu", "Cu", "Cu", "Cu", "Cu", "Cu", "Cu", "Cu", "Cu", "Cu", "Cu", "Cu", "Cu", "Cu", "Cu", "Cu", "Cu", "Cu", "Cu", "Cu", "Cu", "Cu", "Cu", "Cu", "Cu", "Cu", "Cu", "Cu", "Cu", "Cu", "Cu", "Cu", "Cu", "Cu", "Cu", "Cu", "Cu", "Cu", "Cu", "Cu", "Cu", "Cu", "Cu", "Cu", "Cu", "Cu", "Cu", "Cu", "Cu", "Cu", "Cu", "Cu", "Cu", "Cu", "Cu", "Cu", "Cu", "Cu", "Cu", "Cu", "Cu", "Cu", "Cu", "Cu", "Cu", "Cu"], "cell": [[7.587539, 0.0, 0.0], [0.0, 7.587539, 0.0], [0.0, 2.402721, 19.598203]], "positions": [[5.68812, 9.375625, 15.15162], [6.95271, 3.921961, 15.783178], [5.68812, 6.052104, 16.300645], [6.95271, 8.132839, 16.919518], [5.68812, 2.650113, 17.546011], [6.95271, 4.77967, 18.116128], [5.68812, 6.873918, 18.711357], [6.95271, 8.972831, 19.317715], [0.629761, 1.107482, 0.306869], [1.894351, 3.206395, 0.913228], [0.629761, 5.300643, 1.508456], [1.894351, 7.430201, 2.078573], [0.629761, 1.947474, 2.705067], [1.894351, 4.02821, 3.323939], [0.629761, 6.158352, 3.841406], [1.894351, 0.704688, 4.472964], [6.95271, 7.332763, 14.467547], [6.95271, 3.095107, 13.490438], [5.68812, 5.159107, 13.942937], [0.629761, 6.926762, 12.363475], [6.95271, 8.973816, 11.868933], [0.629761, 3.618457, 11.425226], [6.95271, 5.651525, 10.679329], [0.629761, 7.741264, 10.023437], [6.95271, 2.33905, 9.601147], [0.629761, 4.428788, 8.945255], [6.95271, 6.461857, 8.199358], [0.629761, 1.106497, 7.755652], [6.95271, 3.153552, 7.26111], [1.894351, 4.921206, 5.681647], [0.629761, 6.985206, 6.134146], [0.629761, 2.74755, 5.157038], [0.629761, 9.375625, 15.15162], [1.894351, 3.921961, 15.783178], [0.629761, 6.052104, 16.300645], [1.894351, 8.132839, 16.919518], [0.629761, 2.650113, 17.546011], [1.894351, 4.77967, 18.116128], [0.629761, 6.873918, 18.711357], [1.894351, 8.972831, 19.317715], [3.15894, 1.107482, 0.306869], [4.42353, 3.206395, 0.913228], [3.15894, 5.300643, 1.508456], [4.42353, 7.430201, 2.078573], [3.15894, 1.947474, 2.705067], [4.42353, 4.02821, 3.323939], [3.15894, 6.158352, 3.841406], [4.42353, 0.704688, 4.472964], [1.894351, 7.332763, 14.467547], [1.894351, 3.095107, 13.490438], [0.629761, 5.159107, 13.942937], [3.15894, 6.926762, 12.363475], [1.894351, 8.973816, 11.868933], [3.15894, 3.618457, 11.425226], [1.894351, 5.651525, 10.679329], [3.15894, 7.741264, 10.023437], [1.894351, 2.33905, 9.601147], [3.15894, 4.428788, 8.945255], [1.894351, 6.461857, 8.199358], [3.15894, 1.106497, 7.755652], [1.894351, 3.153552, 7.26111], [4.42353, 4.921206, 5.681647], [3.15894, 6.985206, 6.134146], [3.15894, 2.74755, 5.157038], [3.15894, 9.375625, 15.15162], [4.42353, 3.921961, 15.783178], [3.15894, 6.052104, 16.300645], [4.42353, 8.132839, 16.919518], [3.15894, 2.650113, 17.546011], [4.42353, 4.77967, 18.116128], [3.15894, 6.873918, 18.711357], [4.42353, 8.972831, 19.317715], [5.68812, 1.107482, 0.306869], [6.95271, 3.206395, 0.913228], [5.68812, 5.300643, 1.508456], [6.95271, 7.430201, 2.078573], [5.68812, 1.947474, 2.705067], [6.95271, 4.02821, 3.323939], [5.68812, 6.158352, 3.841406], [6.95271, 0.704688, 4.472964], [4.42353, 7.332763, 14.467547], [4.42353, 3.095107, 13.490438], [3.15894, 5.159107, 13.942937], [5.68812, 6.926762, 12.363475], [4.42353, 8.973816, 11.868933], [5.68812, 3.618457, 11.425226], [4.42353, 5.651525, 10.679329], [5.68812, 7.741264, 10.023437], [4.42353, 2.33905, 9.601147], [5.68812, 4.428788, 8.945255], [4.42353, 6.461857, 8.199358], [5.68812, 1.106497, 7.755652], [4.42353, 3.153552, 7.26111], [6.95271, 4.921206, 5.681647], [5.68812, 6.985206, 6.134146], [5.68812, 2.74755, 5.157038]]}}, {"cell": "Σ9(221) tilt boundary with one Ni", "site": "in place of one Cu, 0.0 Å from site 11, with like sites only 2.51 Å apart, 12 neighbours at 2.49–2.56 Å and the next at 3.56", "energy_from_the_grain_eV": -0.006, "dft_version": "0.2.0", "k_mesh": [4, 4, 2], "energy_eV": -635806.3958120513, "stress_GPa": [[1.072, -0.0, -0.0], [-0.0, -0.1794, -0.0802], [-0.0, -0.0802, 0.0134]], "total_site_moment_bohr_magnetons": 0.0, "start_made_by": "relaxation in the learned potential PET-OMat", "start_angstrom": {"symbols": ["Cu", "Cu", "Cu", "Cu", "Cu", "Cu", "Cu", "Cu", "Cu", "Cu", "Cu", "Cu", "Cu", "Cu", "Cu", "Cu", "Cu", "Cu", "Cu", "Cu", "Cu", "Cu", "Cu", "Cu", "Cu", "Cu", "Cu", "Cu", "Cu", "Cu", "Cu", "Cu", "Cu", "Cu", "Cu", "Cu", "Cu", "Cu", "Cu", "Cu", "Cu", "Cu", "Cu", "Cu", "Cu", "Cu", "Cu", "Cu", "Cu", "Cu", "Cu", "Cu", "Cu", "Cu", "Cu", "Cu", "Cu", "Cu", "Cu", "Cu", "Cu", "Cu", "Cu", "Cu", "Cu", "Cu", "Cu", "Cu", "Cu", "Cu", "Cu", "Cu", "Cu", "Cu", "Cu", "Cu", "Ni", "Cu", "Cu", "Cu", "Cu", "Cu", "Cu", "Cu", "Cu", "Cu", "Cu", "Cu", "Cu", "Cu", "Cu", "Cu", "Cu", "Cu", "Cu", "Cu"], "cell": [[7.587539, 0.0, 0.0], [0.0, 7.587539, 0.0], [0.0, 2.402721, 19.598203]], "positions": [[5.689064, 9.379471, 15.160497], [6.953673, 3.926639, 15.79018], [5.689064, 6.05615, 16.309119], [6.953652, 8.136533, 16.928779], [5.689064, 2.656056, 17.556458], [6.953924, 4.784044, 18.124779], [5.689064, 6.878211, 18.721101], [6.9539, 8.977816, 19.326244], [0.631015, 1.111627, 0.312714], [1.895295, 3.209187, 0.920686], [0.628765, 5.304795, 1.515161], [1.895295, 7.434679, 2.083472], [0.622949, 1.950993, 2.709029], [1.895295, 4.028219, 3.330676], [0.628604, 6.158423, 3.843741], [1.895295, 0.709257, 4.472415], [6.953863, 7.336195, 14.47476], [6.95334, 3.098212, 13.496722], [5.689064, 5.163369, 13.949808], [0.630941, 6.932375, 12.36864], [6.953756, 8.978338, 11.872427], [0.630779, 3.622816, 11.43049], [6.954037, 5.656538, 10.684111], [0.630768, 7.745024, 10.025777], [6.953797, 2.344046, 9.604959], [0.630268, 4.434173, 8.948525], [6.953689, 6.467038, 8.199615], [0.630319, 1.111983, 7.75769], [6.950072, 3.158501, 7.263107], [1.895295, 4.927317, 5.685301], [0.628768, 6.994132, 6.132326], [0.630736, 2.74863, 5.162634], [0.630599, 9.379366, 15.159858], [1.895295, 3.925942, 15.789358], [0.630932, 6.056076, 16.307796], [1.895295, 8.135666, 16.928378], [0.630258, 2.654079, 17.55262], [1.895295, 4.783724, 18.123292], [0.6296, 6.876128, 18.722003], [1.895295, 8.976616, 19.324847], [3.159574, 1.111627, 0.312714], [4.429528, 3.204307, 0.927592], [3.161824, 5.304795, 1.515161], [4.429708, 7.442008, 2.08624], [3.16764, 1.950993, 2.709029], [4.430311, 4.020346, 3.325822], [3.161985, 6.158423, 3.843741], [4.43069, 0.711115, 4.463564], [1.895295, 7.33661, 14.474038], [1.895295, 3.097308, 13.496163], [0.630704, 5.163075, 13.947554], [3.159649, 6.932375, 12.36864], [1.895295, 8.978944, 11.870119], [3.15981, 3.622816, 11.43049], [1.895295, 5.656377, 10.684082], [3.159821, 7.745024, 10.025777], [1.895295, 2.34431, 9.603216], [3.160321, 4.434173, 8.948525], [1.895295, 6.46528, 8.198889], [3.16027, 1.111983, 7.75769], [1.895295, 3.159429, 7.26325], [4.424236, 4.924675, 5.683018], [3.161821, 6.994132, 6.132326], [3.159854, 2.74863, 5.162634], [3.15999, 9.379366, 15.159858], [4.424455, 3.926639, 15.79018], [3.159657, 6.056076, 16.307796], [4.424476, 8.136533, 16.928779], [3.160331, 2.654079, 17.55262], [4.424205, 4.784044, 18.124779], [3.160989, 6.876128, 18.722003], [4.424228, 8.977816, 19.326244], [5.689064, 1.115981, 0.321779], [6.9486, 3.204307, 0.927592], [5.689064, 5.30414, 1.514251], [6.94842, 7.442008, 2.08624], [5.689064, 1.948152, 2.706531], [6.947817, 4.020346, 3.325822], [5.689064, 6.156811, 3.843646], [6.947438, 0.711115, 4.463564], [4.424265, 7.336195, 14.47476], [4.424789, 3.098212, 13.496722], [3.159885, 5.163075, 13.947554], [5.689064, 6.931595, 12.369643], [4.424372, 8.978338, 11.872427], [5.689064, 3.623018, 11.430647], [4.424091, 5.656538, 10.684111], [5.689064, 7.744815, 10.028423], [4.424331, 2.344046, 9.604959], [5.689064, 4.434873, 8.950198], [4.424439, 6.467038, 8.199615], [5.689064, 1.109084, 7.761618], [4.428057, 3.158501, 7.263107], [6.953892, 4.924675, 5.683018], [5.689064, 6.991533, 6.132816], [5.689064, 2.74688, 5.147149]]}, "relaxed_by_dft_angstrom": {"symbols": ["Cu", "Cu", "Cu", "Cu", "Cu", "Cu", "Cu", "Cu", "Cu", "Cu", "Cu", "Cu", "Cu", "Cu", "Cu", "Cu", "Cu", "Cu", "Cu", "Cu", "Cu", "Cu", "Cu", "Cu", "Cu", "Cu", "Cu", "Cu", "Cu", "Cu", "Cu", "Cu", "Cu", "Cu", "Cu", "Cu", "Cu", "Cu", "Cu", "Cu", "Cu", "Cu", "Cu", "Cu", "Cu", "Cu", "Cu", "Cu", "Cu", "Cu", "Cu", "Cu", "Cu", "Cu", "Cu", "Cu", "Cu", "Cu", "Cu", "Cu", "Cu", "Cu", "Cu", "Cu", "Cu", "Cu", "Cu", "Cu", "Cu", "Cu", "Cu", "Cu", "Cu", "Cu", "Cu", "Cu", "Ni", "Cu", "Cu", "Cu", "Cu", "Cu", "Cu", "Cu", "Cu", "Cu", "Cu", "Cu", "Cu", "Cu", "Cu", "Cu", "Cu", "Cu", "Cu", "Cu"], "cell": [[7.587539, 0.0, 0.0], [0.0, 7.587539, 0.0], [0.0, 2.402721, 19.598203]], "positions": [[5.689064, 9.38425, 15.159818], [6.953678, 3.92631, 15.790666], [5.689064, 6.055647, 16.315504], [6.953266, 8.141619, 16.930402], [5.689064, 2.657952, 17.554636], [6.954149, 4.784462, 18.12979], [5.689064, 6.877985, 18.720801], [6.953296, 8.979789, 19.327816], [0.631171, 1.109321, 0.312753], [1.895295, 3.206224, 0.923807], [0.628501, 5.302805, 1.512102], [1.895295, 7.433922, 2.085644], [0.621753, 1.946092, 2.708275], [1.895295, 4.028349, 3.32514], [0.627862, 6.15912, 3.843399], [1.895295, 0.704605, 4.473278], [6.95419, 7.333491, 14.486467], [6.953442, 3.107062, 13.493], [5.689064, 5.168802, 13.962792], [0.631164, 6.934504, 12.372811], [6.954053, 8.983475, 11.867819], [0.630697, 3.619943, 11.418811], [6.954244, 5.658354, 10.681368], [0.631298, 7.748225, 10.032134], [6.953319, 2.343296, 9.598898], [0.629548, 4.432081, 8.946488], [6.953607, 6.472163, 8.211884], [0.630031, 1.106905, 7.763115], [6.949736, 3.152978, 7.255957], [1.895295, 4.921944, 5.673368], [0.628346, 6.984691, 6.136397], [0.630754, 2.752355, 5.149096], [0.630864, 9.384662, 15.159718], [1.895295, 3.925802, 15.790624], [0.630623, 6.055539, 16.314791], [1.895295, 8.139926, 16.929033], [0.630768, 2.655056, 17.552173], [1.895295, 4.785578, 18.128096], [0.62974, 6.878097, 18.72144], [1.895295, 8.978199, 19.326897], [3.159418, 1.109321, 0.312753], [4.430566, 3.201965, 0.92941], [3.162088, 5.302805, 1.512102], [4.43003, 7.441485, 2.087926], [3.168837, 1.946092, 2.708275], [4.431233, 4.020247, 3.317753], [3.162728, 6.15912, 3.843399], [4.431236, 0.706454, 4.463874], [1.895295, 7.333494, 14.485239], [1.895295, 3.106127, 13.492265], [0.63126, 5.168208, 13.961427], [3.159425, 6.934504, 12.372811], [1.895295, 8.983946, 11.865143], [3.159893, 3.619943, 11.418811], [1.895295, 5.65681, 10.681788], [3.159292, 7.748225, 10.032134], [1.895295, 2.343558, 9.596565], [3.161041, 4.432081, 8.946488], [1.895295, 6.468674, 8.210431], [3.160559, 1.106905, 7.763115], [1.895295, 3.154892, 7.257033], [4.425494, 4.918865, 5.670122], [3.162243, 6.984691, 6.136397], [3.159835, 2.752355, 5.149096], [3.159726, 9.384662, 15.159718], [4.42445, 3.92631, 15.790666], [3.159966, 6.055539, 16.314791], [4.424862, 8.141619, 16.930402], [3.159822, 2.655056, 17.552173], [4.423979, 4.784462, 18.12979], [3.160849, 6.878097, 18.72144], [4.424832, 8.979789, 19.327816], [5.689064, 1.113918, 0.322035], [6.947562, 3.201965, 0.92941], [5.689064, 5.304788, 1.510831], [6.948098, 7.441485, 2.087926], [5.689064, 1.940747, 2.705002], [6.946896, 4.020247, 3.317753], [5.689064, 6.156974, 3.843277], [6.946892, 0.706454, 4.463874], [4.423938, 7.333491, 14.486467], [4.424686, 3.107062, 13.493], [3.159329, 5.168208, 13.961427], [5.689064, 6.934008, 12.374403], [4.424075, 8.983475, 11.867819], [5.689064, 3.621294, 11.419039], [4.423884, 5.658354, 10.681368], [5.689064, 7.747726, 10.035618], [4.42481, 2.343296, 9.598898], [5.689064, 4.433533, 8.947858], [4.424522, 6.472163, 8.211884], [5.689064, 1.104391, 7.768489], [4.428392, 3.152978, 7.255957], [6.952634, 4.918865, 5.670122], [5.689064, 6.984939, 6.137228], [5.689064, 2.75086, 5.130978]]}}, {"cell": "Σ9(221) tilt boundary with one Ni", "site": "in place of one Cu, 0.0 Å from site 9, with like sites only 2.53 Å apart, 12 neighbours at 2.45–2.55 Å and the next at 3.48", "energy_from_the_grain_eV": 0.04, "dft_version": "0.2.0", "k_mesh": [4, 4, 2], "energy_eV": -635806.3490607513, "stress_GPa": [[1.0834, -0.0, -0.0], [-0.0, -0.1122, -0.0812], [-0.0, -0.0812, 0.0675]], "total_site_moment_bohr_magnetons": 0.0, "start_made_by": "relaxation in the learned potential PET-OMat", "start_angstrom": {"symbols": ["Cu", "Cu", "Cu", "Cu", "Cu", "Cu", "Cu", "Cu", "Cu", "Cu", "Cu", "Cu", "Cu", "Cu", "Cu", "Cu", "Cu", "Cu", "Cu", "Cu", "Cu", "Cu", "Cu", "Cu", "Cu", "Cu", "Cu", "Cu", "Cu", "Cu", "Cu", "Cu", "Cu", "Cu", "Cu", "Cu", "Cu", "Cu", "Cu", "Cu", "Cu", "Cu", "Cu", "Cu", "Cu", "Cu", "Cu", "Cu", "Cu", "Cu", "Cu", "Cu", "Cu", "Cu", "Cu", "Cu", "Cu", "Cu", "Cu", "Cu", "Cu", "Cu", "Cu", "Cu", "Cu", "Cu", "Cu", "Cu", "Cu", "Cu", "Cu", "Cu", "Cu", "Cu", "Cu", "Cu", "Cu", "Cu", "Cu", "Cu", "Cu", "Cu", "Cu", "Cu", "Cu", "Cu", "Cu", "Cu", "Ni", "Cu", "Cu", "Cu", "Cu", "Cu", "Cu", "Cu"], "cell": [[7.587539, 0.0, 0.0], [0.0, 7.587539, 0.0], [0.0, 2.402721, 19.598203]], "positions": [[5.689337, 9.384073, 15.15314], [6.953436, 3.929035, 15.786364], [5.688863, 6.059362, 16.304403], [6.953619, 8.140606, 16.922406], [5.688921, 2.657581, 17.549385], [6.953485, 4.786613, 18.120584], [5.689111, 6.88105, 18.7159], [6.953567, 8.979571, 19.321926], [0.630705, 1.114105, 0.31182], [1.895101, 3.21264, 0.917782], [0.630705, 5.30727, 1.513006], [1.895254, 7.436029, 2.08481], [0.630705, 1.953353, 2.711442], [1.894935, 4.035061, 3.328906], [0.630705, 6.164117, 3.848699], [1.896032, 0.710857, 4.4804], [6.953537, 7.339976, 14.470454], [6.9534, 3.105933, 13.489362], [5.688682, 5.165973, 13.94521], [0.630705, 6.92692, 12.366554], [6.956531, 8.974332, 11.876852], [0.630705, 3.615686, 11.422532], [6.950303, 5.65153, 10.684161], [0.630705, 7.740565, 10.029773], [6.945921, 2.332649, 9.603895], [0.630705, 4.42322, 8.951513], [6.951279, 6.457184, 8.208424], [0.630705, 1.105421, 7.762535], [6.953188, 3.150448, 7.265213], [1.895616, 4.925464, 5.690044], [0.630705, 6.988634, 6.142479], [0.630705, 2.753684, 5.162168], [0.630705, 9.384503, 15.152116], [1.895512, 3.929035, 15.786364], [0.630705, 6.059472, 16.304727], [1.895329, 8.140606, 16.922406], [0.630705, 2.657402, 17.549287], [1.895464, 4.786613, 18.120584], [0.630705, 6.881116, 18.715202], [1.895381, 8.979571, 19.321926], [3.159877, 1.114016, 0.311837], [4.424474, 3.212726, 0.917927], [3.159855, 5.307, 1.513863], [4.424474, 7.435825, 2.084213], [3.159746, 1.953765, 2.710337], [4.424474, 4.035338, 3.329876], [3.160055, 6.164113, 3.849315], [4.424474, 0.709777, 4.477773], [1.895411, 7.339976, 14.470454], [1.895548, 3.105933, 13.489362], [0.630705, 5.16605, 13.949703], [3.161089, 6.933377, 12.367116], [1.892418, 8.974332, 11.876852], [3.164861, 3.601897, 11.413151], [1.898645, 5.65153, 10.684161], [3.167039, 7.749462, 10.03171], [1.903027, 2.332649, 9.603895], [3.164078, 4.415454, 8.957238], [1.89767, 6.457184, 8.208424], [3.168363, 1.107079, 7.776371], [1.89576, 3.150448, 7.265213], [4.424474, 4.924796, 5.693577], [3.15906, 6.992519, 6.143125], [3.161382, 2.755358, 5.161369], [3.159611, 9.384073, 15.15314], [4.424474, 3.928969, 15.784403], [3.160085, 6.059362, 16.304403], [4.424474, 8.140593, 16.923193], [3.160028, 2.657581, 17.549385], [4.424474, 4.786369, 18.119977], [3.159838, 6.88105, 18.7159], [4.424474, 8.979442, 19.322063], [5.689072, 1.114016, 0.311837], [6.953848, 3.21264, 0.917782], [5.689094, 5.307, 1.513863], [6.953694, 7.436029, 2.08481], [5.689203, 1.953765, 2.710337], [6.954013, 4.035061, 3.328906], [5.688893, 6.164113, 3.849315], [6.952916, 0.710857, 4.4804], [4.424474, 7.340988, 14.470928], [4.424474, 3.101295, 13.487924], [3.160267, 5.165973, 13.94521], [5.68786, 6.933377, 12.367116], [4.424474, 8.98107, 11.861874], [5.684088, 3.601897, 11.413151], [4.424474, 5.649065, 10.688494], [5.681909, 7.749462, 10.03171], [4.424474, 2.340267, 9.601756], [5.684871, 4.415454, 8.957238], [4.424474, 6.452094, 8.207589], [5.680585, 1.107079, 7.776371], [4.424474, 3.148942, 7.273594], [6.953333, 4.925464, 5.690044], [5.689888, 6.992519, 6.143125], [5.687567, 2.755358, 5.161369]]}, "relaxed_by_dft_angstrom": {"symbols": ["Cu", "Cu", "Cu", "Cu", "Cu", "Cu", "Cu", "Cu", "Cu", "Cu", "Cu", "Cu", "Cu", "Cu", "Cu", "Cu", "Cu", "Cu", "Cu", "Cu", "Cu", "Cu", "Cu", "Cu", "Cu", "Cu", "Cu", "Cu", "Cu", "Cu", "Cu", "Cu", "Cu", "Cu", "Cu", "Cu", "Cu", "Cu", "Cu", "Cu", "Cu", "Cu", "Cu", "Cu", "Cu", "Cu", "Cu", "Cu", "Cu", "Cu", "Cu", "Cu", "Cu", "Cu", "Cu", "Cu", "Cu", "Cu", "Cu", "Cu", "Cu", "Cu", "Cu", "Cu", "Cu", "Cu", "Cu", "Cu", "Cu", "Cu", "Cu", "Cu", "Cu", "Cu", "Cu", "Cu", "Cu", "Cu", "Cu", "Cu", "Cu", "Cu", "Cu", "Cu", "Cu", "Cu", "Cu", "Cu", "Ni", "Cu", "Cu", "Cu", "Cu", "Cu", "Cu", "Cu"], "cell": [[7.587539, 0.0, 0.0], [0.0, 7.587539, 0.0], [0.0, 2.402721, 19.598203]], "positions": [[5.689337, 9.384073, 15.15314], [6.953436, 3.929035, 15.786364], [5.688863, 6.059362, 16.304403], [6.953619, 8.140606, 16.922406], [5.688921, 2.657581, 17.549385], [6.953485, 4.786613, 18.120584], [5.689111, 6.88105, 18.7159], [6.953567, 8.979571, 19.321926], [0.630705, 1.114105, 0.31182], [1.895101, 3.21264, 0.917782], [0.630705, 5.30727, 1.513006], [1.895254, 7.436029, 2.08481], [0.630705, 1.953353, 2.711442], [1.894935, 4.035061, 3.328906], [0.630705, 6.164117, 3.848699], [1.896032, 0.710857, 4.4804], [6.953537, 7.339976, 14.470454], [6.9534, 3.105933, 13.489362], [5.688682, 5.165973, 13.94521], [0.630705, 6.92692, 12.366554], [6.956531, 8.974332, 11.876852], [0.630705, 3.615686, 11.422532], [6.950303, 5.65153, 10.684161], [0.630705, 7.740565, 10.029773], [6.945921, 2.332649, 9.603895], [0.630705, 4.42322, 8.951513], [6.951279, 6.457184, 8.208424], [0.630705, 1.105421, 7.762535], [6.953188, 3.150448, 7.265213], [1.895616, 4.925464, 5.690044], [0.630705, 6.988634, 6.142479], [0.630705, 2.753684, 5.162168], [0.630705, 9.384503, 15.152116], [1.895512, 3.929035, 15.786364], [0.630705, 6.059472, 16.304727], [1.895329, 8.140606, 16.922406], [0.630705, 2.657402, 17.549287], [1.895464, 4.786613, 18.120584], [0.630705, 6.881116, 18.715202], [1.895381, 8.979571, 19.321926], [3.159877, 1.114016, 0.311837], [4.424474, 3.212726, 0.917927], [3.159855, 5.307, 1.513863], [4.424474, 7.435825, 2.084213], [3.159746, 1.953765, 2.710337], [4.424474, 4.035338, 3.329876], [3.160055, 6.164113, 3.849315], [4.424474, 0.709777, 4.477773], [1.895411, 7.339976, 14.470454], [1.895548, 3.105933, 13.489362], [0.630705, 5.16605, 13.949703], [3.161089, 6.933377, 12.367116], [1.892418, 8.974332, 11.876852], [3.164861, 3.601897, 11.413151], [1.898645, 5.65153, 10.684161], [3.167039, 7.749462, 10.03171], [1.903027, 2.332649, 9.603895], [3.164078, 4.415454, 8.957238], [1.89767, 6.457184, 8.208424], [3.168363, 1.107079, 7.776371], [1.89576, 3.150448, 7.265213], [4.424474, 4.924796, 5.693577], [3.15906, 6.992519, 6.143125], [3.161382, 2.755358, 5.161369], [3.159611, 9.384073, 15.15314], [4.424474, 3.928969, 15.784403], [3.160085, 6.059362, 16.304403], [4.424474, 8.140593, 16.923193], [3.160028, 2.657581, 17.549385], [4.424474, 4.786369, 18.119977], [3.159838, 6.88105, 18.7159], [4.424474, 8.979442, 19.322063], [5.689072, 1.114016, 0.311837], [6.953848, 3.21264, 0.917782], [5.689094, 5.307, 1.513863], [6.953694, 7.436029, 2.08481], [5.689203, 1.953765, 2.710337], [6.954013, 4.035061, 3.328906], [5.688893, 6.164113, 3.849315], [6.952916, 0.710857, 4.4804], [4.424474, 7.340988, 14.470928], [4.424474, 3.101295, 13.487924], [3.160267, 5.165973, 13.94521], [5.68786, 6.933377, 12.367116], [4.424474, 8.98107, 11.861874], [5.684088, 3.601897, 11.413151], [4.424474, 5.649065, 10.688494], [5.681909, 7.749462, 10.03171], [4.424474, 2.340267, 9.601756], [5.684871, 4.415454, 8.957238], [4.424474, 6.452094, 8.207589], [5.680585, 1.107079, 7.776371], [4.424474, 3.148942, 7.273594], [6.953333, 4.925464, 5.690044], [5.689888, 6.992519, 6.143125], [5.687567, 2.755358, 5.161369]]}}, {"cell": "Σ9(221) tilt boundary with one Ni", "site": "in place of one Cu, 0.0 Å from site 7, with like sites only 2.47 Å apart, 11 neighbours at 2.45–2.56 Å and the next at 3.48", "energy_from_the_grain_eV": 0.075, "dft_version": "0.2.0", "k_mesh": [4, 4, 2], "energy_eV": -635806.3140721875, "stress_GPa": [[1.0914, -0.0, -0.0], [-0.0, -0.0706, -0.078], [-0.0, -0.078, 0.0764]], "total_site_moment_bohr_magnetons": 0.0, "start_made_by": "relaxation in the learned potential PET-OMat", "start_angstrom": {"symbols": ["Cu", "Cu", "Cu", "Cu", "Cu", "Cu", "Cu", "Cu", "Cu", "Cu", "Cu", "Cu", "Cu", "Cu", "Cu", "Cu", "Cu", "Cu", "Cu", "Cu", "Cu", "Cu", "Cu", "Cu", "Cu", "Cu", "Cu", "Cu", "Cu", "Cu", "Cu", "Cu", "Cu", "Cu", "Cu", "Cu", "Cu", "Cu", "Cu", "Cu", "Cu", "Cu", "Cu", "Cu", "Cu", "Cu", "Cu", "Cu", "Cu", "Cu", "Cu", "Cu", "Cu", "Cu", "Cu", "Cu", "Cu", "Ni", "Cu", "Cu", "Cu", "Cu", "Cu", "Cu", "Cu", "Cu", "Cu", "Cu", "Cu", "Cu", "Cu", "Cu", "Cu", "Cu", "Cu", "Cu", "Cu", "Cu", "Cu", "Cu", "Cu", "Cu", "Cu", "Cu", "Cu", "Cu", "Cu", "Cu", "Cu", "Cu", "Cu", "Cu", "Cu", "Cu", "Cu", "Cu"], "cell": [[7.587539, 0.0, 0.0], [0.0, 7.587539, 0.0], [0.0, 2.402721, 19.598203]], "positions": [[5.688494, 9.380525, 15.153377], [6.953654, 3.925544, 15.784993], [5.689352, 6.055315, 16.304902], [6.953654, 8.136937, 16.924347], [5.689352, 2.653938, 17.549793], [6.953654, 4.782861, 18.120502], [5.689086, 6.876913, 18.717003], [6.953654, 8.975678, 19.323312], [0.630431, 1.110766, 0.312131], [1.89523, 3.208385, 0.919535], [0.630892, 5.302368, 1.514775], [1.89527, 7.433393, 2.083565], [0.63057, 1.950111, 2.712915], [1.895438, 4.028532, 3.332457], [0.631251, 6.161469, 3.846349], [1.895477, 0.708374, 4.480251], [6.953654, 7.337251, 14.472616], [6.953654, 3.09915, 13.490012], [5.688765, 5.163346, 13.944744], [0.631244, 6.934475, 12.36696], [6.953654, 8.977942, 11.867438], [0.630636, 3.622759, 11.42758], [6.953654, 5.657638, 10.687849], [0.633259, 7.744607, 10.020873], [6.953654, 2.342063, 9.604003], [0.638381, 4.433718, 8.961332], [6.953654, 6.462822, 8.203028], [0.635244, 1.115931, 7.753638], [6.953654, 3.167614, 7.273782], [1.896127, 4.926723, 5.682735], [0.631553, 6.988138, 6.140867], [0.631418, 2.747092, 5.174412], [0.631275, 9.380525, 15.153377], [1.895223, 3.925735, 15.786049], [0.630417, 6.055315, 16.304902], [1.894844, 8.136262, 16.923783], [0.630417, 2.653938, 17.549793], [1.895229, 4.782881, 18.121114], [0.630684, 6.876913, 18.717003], [1.895288, 8.975763, 19.322151], [3.159885, 1.110753, 0.311791], [4.424539, 3.208385, 0.919535], [3.159885, 5.302713, 1.513849], [4.424499, 7.433393, 2.083565], [3.159885, 1.950059, 2.712871], [4.424331, 4.028532, 3.332457], [3.159885, 6.161833, 3.845319], [4.424293, 0.708374, 4.480251], [1.895206, 7.335873, 14.472096], [1.89956, 3.100575, 13.489619], [0.631004, 5.163346, 13.944744], [3.159885, 6.937403, 12.367536], [1.895173, 8.979613, 11.867745], [3.159885, 3.625824, 11.409184], [1.900289, 5.658377, 10.683979], [3.159885, 7.744074, 10.019209], [1.899804, 2.344718, 9.601647], [3.159885, 4.425459, 8.978127], [1.903434, 6.441605, 8.201879], [3.159885, 1.113728, 7.751924], [1.903403, 3.182012, 7.280249], [4.423642, 4.926723, 5.682735], [3.159885, 6.988387, 6.139642], [3.159885, 2.748721, 5.17314], [3.159885, 9.379377, 15.155382], [4.424546, 3.925735, 15.786049], [3.159885, 6.055505, 16.305976], [4.424925, 8.136262, 16.923783], [3.159885, 2.653779, 17.549651], [4.42454, 4.782881, 18.121114], [3.159885, 6.876876, 18.716934], [4.424481, 8.975763, 19.322151], [5.689338, 1.110766, 0.312131], [6.953654, 3.20874, 0.919498], [5.688877, 5.302368, 1.514775], [6.953654, 7.432676, 2.084349], [5.689199, 1.950111, 2.712915], [6.953654, 4.028395, 3.332999], [5.688518, 6.161469, 3.846349], [6.953654, 0.707063, 4.47821], [4.424563, 7.335873, 14.472096], [4.420209, 3.100575, 13.489619], [3.159885, 5.166074, 13.946979], [5.688526, 6.934475, 12.36696], [4.424596, 8.979613, 11.867745], [5.689133, 3.622759, 11.42758], [4.41948, 5.658377, 10.683979], [5.68651, 7.744607, 10.020873], [4.419965, 2.344718, 9.601647], [5.681388, 4.433718, 8.961332], [4.416335, 6.441605, 8.201879], [5.684525, 1.115931, 7.753638], [4.416366, 3.182012, 7.280249], [6.953654, 4.925564, 5.683365], [5.688216, 6.988138, 6.140867], [5.688352, 2.747092, 5.174412]]}, "relaxed_by_dft_angstrom": {"symbols": ["Cu", "Cu", "Cu", "Cu", "Cu", "Cu", "Cu", "Cu", "Cu", "Cu", "Cu", "Cu", "Cu", "Cu", "Cu", "Cu", "Cu", "Cu", "Cu", "Cu", "Cu", "Cu", "Cu", "Cu", "Cu", "Cu", "Cu", "Cu", "Cu", "Cu", "Cu", "Cu", "Cu", "Cu", "Cu", "Cu", "Cu", "Cu", "Cu", "Cu", "Cu", "Cu", "Cu", "Cu", "Cu", "Cu", "Cu", "Cu", "Cu", "Cu", "Cu", "Cu", "Cu", "Cu", "Cu", "Cu", "Cu", "Ni", "Cu", "Cu", "Cu", "Cu", "Cu", "Cu", "Cu", "Cu", "Cu", "Cu", "Cu", "Cu", "Cu", "Cu", "Cu", "Cu", "Cu", "Cu", "Cu", "Cu", "Cu", "Cu", "Cu", "Cu", "Cu", "Cu", "Cu", "Cu", "Cu", "Cu", "Cu", "Cu", "Cu", "Cu", "Cu", "Cu", "Cu", "Cu"], "cell": [[7.587539, 0.0, 0.0], [0.0, 7.587539, 0.0], [0.0, 2.402721, 19.598203]], "positions": [[5.688494, 9.380525, 15.153377], [6.953654, 3.925544, 15.784993], [5.689352, 6.055315, 16.304902], [6.953654, 8.136937, 16.924347], [5.689352, 2.653938, 17.549793], [6.953654, 4.782861, 18.120502], [5.689086, 6.876913, 18.717003], [6.953654, 8.975678, 19.323312], [0.630431, 1.110766, 0.312131], [1.89523, 3.208385, 0.919535], [0.630892, 5.302368, 1.514775], [1.89527, 7.433393, 2.083565], [0.63057, 1.950111, 2.712915], [1.895438, 4.028532, 3.332457], [0.631251, 6.161469, 3.846349], [1.895477, 0.708374, 4.480251], [6.953654, 7.337251, 14.472616], [6.953654, 3.09915, 13.490012], [5.688765, 5.163346, 13.944744], [0.631244, 6.934475, 12.36696], [6.953654, 8.977942, 11.867438], [0.630636, 3.622759, 11.42758], [6.953654, 5.657638, 10.687849], [0.633259, 7.744607, 10.020873], [6.953654, 2.342063, 9.604003], [0.638381, 4.433718, 8.961332], [6.953654, 6.462822, 8.203028], [0.635244, 1.115931, 7.753638], [6.953654, 3.167614, 7.273782], [1.896127, 4.926723, 5.682735], [0.631553, 6.988138, 6.140867], [0.631418, 2.747092, 5.174412], [0.631275, 9.380525, 15.153377], [1.895223, 3.925735, 15.786049], [0.630417, 6.055315, 16.304902], [1.894844, 8.136262, 16.923783], [0.630417, 2.653938, 17.549793], [1.895229, 4.782881, 18.121114], [0.630684, 6.876913, 18.717003], [1.895288, 8.975763, 19.322151], [3.159885, 1.110753, 0.311791], [4.424539, 3.208385, 0.919535], [3.159885, 5.302713, 1.513849], [4.424499, 7.433393, 2.083565], [3.159885, 1.950059, 2.712871], [4.424331, 4.028532, 3.332457], [3.159885, 6.161833, 3.845319], [4.424293, 0.708374, 4.480251], [1.895206, 7.335873, 14.472096], [1.89956, 3.100575, 13.489619], [0.631004, 5.163346, 13.944744], [3.159885, 6.937403, 12.367536], [1.895173, 8.979613, 11.867745], [3.159885, 3.625824, 11.409184], [1.900289, 5.658377, 10.683979], [3.159885, 7.744074, 10.019209], [1.899804, 2.344718, 9.601647], [3.159885, 4.425459, 8.978127], [1.903434, 6.441605, 8.201879], [3.159885, 1.113728, 7.751924], [1.903403, 3.182012, 7.280249], [4.423642, 4.926723, 5.682735], [3.159885, 6.988387, 6.139642], [3.159885, 2.748721, 5.17314], [3.159885, 9.379377, 15.155382], [4.424546, 3.925735, 15.786049], [3.159885, 6.055505, 16.305976], [4.424925, 8.136262, 16.923783], [3.159885, 2.653779, 17.549651], [4.42454, 4.782881, 18.121114], [3.159885, 6.876876, 18.716934], [4.424481, 8.975763, 19.322151], [5.689338, 1.110766, 0.312131], [6.953654, 3.20874, 0.919498], [5.688877, 5.302368, 1.514775], [6.953654, 7.432676, 2.084349], [5.689199, 1.950111, 2.712915], [6.953654, 4.028395, 3.332999], [5.688518, 6.161469, 3.846349], [6.953654, 0.707063, 4.47821], [4.424563, 7.335873, 14.472096], [4.420209, 3.100575, 13.489619], [3.159885, 5.166074, 13.946979], [5.688526, 6.934475, 12.36696], [4.424596, 8.979613, 11.867745], [5.689133, 3.622759, 11.42758], [4.41948, 5.658377, 10.683979], [5.68651, 7.744607, 10.020873], [4.419965, 2.344718, 9.601647], [5.681388, 4.433718, 8.961332], [4.416335, 6.441605, 8.201879], [5.684525, 1.115931, 7.753638], [4.416366, 3.182012, 7.280249], [6.953654, 4.925564, 5.683365], [5.688216, 6.988138, 6.140867], [5.688352, 2.747092, 5.174412]]}}, {"cell": "clean Σ5(100) twist boundary", "dft_version": "0.2.0", "k_mesh": [4, 4, 2], "energy_eV": -663116.5369925527, "stress_GPa": [[1.9178, -0.0, -0.0], [-0.0, 1.9178, -0.0], [-0.0, -0.0, 0.3681]], "total_site_moment_bohr_magnetons": 0.0, "start_made_by": "relaxation in the learned potential PET-OMat", "start_angstrom": {"symbols": ["Cu", "Cu", "Cu", "Cu", "Cu", "Cu", "Cu", "Cu", "Cu", "Cu", "Cu", "Cu", "Cu", "Cu", "Cu", "Cu", "Cu", "Cu", "Cu", "Cu", "Cu", "Cu", "Cu", "Cu", "Cu", "Cu", "Cu", "Cu", "Cu", "Cu", "Cu", "Cu", "Cu", "Cu", "Cu", "Cu", "Cu", "Cu", "Cu", "Cu", "Cu", "Cu", "Cu", "Cu", "Cu", "Cu", "Cu", "Cu", "Cu", "Cu", "Cu", "Cu", "Cu", "Cu", "Cu", "Cu", "Cu", "Cu", "Cu", "Cu", "Cu", "Cu", "Cu", "Cu", "Cu", "Cu", "Cu", "Cu", "Cu", "Cu", "Cu", "Cu", "Cu", "Cu", "Cu", "Cu", "Cu", "Cu", "Cu", "Cu", "Cu", "Cu", "Cu", "Cu", "Cu", "Cu", "Cu", "Cu", "Cu", "Cu", "Cu", "Cu", "Cu", "Cu", "Cu", "Cu", "Cu", "Cu", "Cu", "Cu"], "cell": [[7.587539, -2.52918, 0.0], [2.52918, 7.587539, 0.0], [0.0, 0.0, 18.470154]], "positions": [[7.261656, 2.404228, 14.941692], [2.287667, 2.34322, 14.941692], [2.275986, 4.945088, 14.718425], [9.851844, 5.017777, 14.941692], [7.407034, -0.10159, 14.941692], [8.618643, 3.662441, 16.676034], [3.520868, 3.698556, 16.676034], [6.051698, 1.131611, 16.676034], [1.011396, 1.151319, 16.74681], [8.616992, 1.171027, 16.676034], [9.851674, 4.936952, 0.010568], [7.326209, -0.10142, 0.010568], [7.342481, 2.404058, 0.010568], [2.287837, 2.424045, 0.010568], [2.275986, 4.945088, 0.010568], [1.011396, 1.151319, 1.74448], [8.616992, 1.171027, 1.815255], [8.618643, 3.662441, 1.815255], [3.520868, 3.698556, 1.815255], [6.051698, 1.131611, 1.815255], [2.287667, 2.34322, 3.549598], [2.275986, 4.945088, 3.772865], [4.793484, 2.488598, 3.549598], [7.407034, -0.10159, 3.549598], [7.261656, 2.404228, 3.549598], [8.144241, 2.110033, 12.784675], [2.581862, 3.225805, 12.784675], [9.557648, 4.135192, 12.784675], [6.524449, 0.192605, 12.784675], [1.011396, 1.151319, 13.007942], [2.275986, 4.945088, 10.979556], [4.32593, 3.430202, 11.050332], [6.320052, 1.936674, 11.050332], [8.348638, 0.365964, 11.050332], [7.81358, 3.930795, 11.050332], [6.58921, 0.144246, 9.245645], [1.011396, 1.151319, 9.245645], [8.07948, 2.158392, 9.245645], [2.533503, 3.161043, 9.245645], [9.606008, 4.199954, 9.245645], [8.348638, 0.365964, 7.440958], [2.755221, 1.401616, 7.440958], [2.275986, 4.945088, 7.511734], [4.32593, 3.430202, 7.440958], [6.320052, 1.936674, 7.440958], [2.581862, 3.225805, 5.706615], [9.557648, 4.135192, 5.706615], [6.524449, 0.192605, 5.706615], [1.011396, 1.151319, 5.483348], [8.144241, 2.110033, 5.706615], [2.203297, -0.124952, 14.941692], [7.346026, 4.872399, 14.941692], [4.805165, -0.113271, 14.718425], [4.793484, 2.488598, 14.941692], [4.877854, 4.956769, 14.941692], [3.560284, 1.133261, 16.676034], [6.050047, -1.359803, 16.676034], [3.522518, 6.18997, 16.676034], [6.069755, 3.680498, 16.74681], [6.087813, 6.229386, 16.676034], [4.793315, 2.407773, 0.010568], [4.797029, 4.956939, 0.010568], [2.284122, -0.125121, 0.010568], [7.346196, 4.953224, 0.010568], [4.805165, -0.113271, 0.010568], [6.069755, 3.680498, 1.74448], [6.087813, 6.229386, 1.815255], [3.560284, 1.133261, 1.815255], [6.050047, -1.359803, 1.815255], [3.522518, 6.18997, 1.815255], [7.346026, 4.872399, 3.549598], [4.805165, -0.113271, 3.772865], [9.851844, 5.017777, 3.549598], [4.877854, 4.956769, 3.549598], [2.203297, -0.124952, 3.549598], [3.085882, -0.419147, 12.784675], [7.640221, 5.754985, 12.784675], [4.499289, 1.606012, 12.784675], [3.995269, 5.250964, 12.784675], [6.069755, 3.680498, 13.007942], [4.805165, -0.113271, 10.979556], [6.85511, -1.628157, 11.050332], [3.790872, 6.995033, 11.050332], [5.819459, 5.424323, 11.050332], [2.755221, 1.401616, 11.050332], [4.060031, 5.202605, 9.245645], [6.069755, 3.680498, 9.245645], [3.021121, -0.370788, 9.245645], [7.591862, 5.690223, 9.245645], [4.547649, 1.670774, 9.245645], [5.819459, 5.424323, 7.440958], [7.81358, 3.930795, 7.440958], [4.805165, -0.113271, 7.511734], [6.85511, -1.628157, 7.440958], [3.790872, 6.995033, 7.440958], [7.640221, 5.754985, 5.706615], [4.499289, 1.606012, 5.706615], [3.995269, 5.250964, 5.706615], [6.069755, 3.680498, 5.483348], [3.085882, -0.419147, 5.706615]]}, "relaxed_by_dft_angstrom": {"symbols": ["Cu", "Cu", "Cu", "Cu", "Cu", "Cu", "Cu", "Cu", "Cu", "Cu", "Cu", "Cu", "Cu", "Cu", "Cu", "Cu", "Cu", "Cu", "Cu", "Cu", "Cu", "Cu", "Cu", "Cu", "Cu", "Cu", "Cu", "Cu", "Cu", "Cu", "Cu", "Cu", "Cu", "Cu", "Cu", "Cu", "Cu", "Cu", "Cu", "Cu", "Cu", "Cu", "Cu", "Cu", "Cu", "Cu", "Cu", "Cu", "Cu", "Cu", "Cu", "Cu", "Cu", "Cu", "Cu", "Cu", "Cu", "Cu", "Cu", "Cu", "Cu", "Cu", "Cu", "Cu", "Cu", "Cu", "Cu", "Cu", "Cu", "Cu", "Cu", "Cu", "Cu", "Cu", "Cu", "Cu", "Cu", "Cu", "Cu", "Cu", "Cu", "Cu", "Cu", "Cu", "Cu", "Cu", "Cu", "Cu", "Cu", "Cu", "Cu", "Cu", "Cu", "Cu", "Cu", "Cu", "Cu", "Cu", "Cu", "Cu"], "cell": [[7.587539, -2.52918, 0.0], [2.52918, 7.587539, 0.0], [0.0, 0.0, 18.470154]], "positions": [[7.261656, 2.404228, 14.941692], [2.287667, 2.34322, 14.941692], [2.275986, 4.945088, 14.718425], [9.851844, 5.017777, 14.941692], [7.407034, -0.10159, 14.941692], [8.618643, 3.662441, 16.676035], [3.520868, 3.698556, 16.676035], [6.051698, 1.131611, 16.676035], [1.011396, 1.151319, 16.74681], [8.616992, 1.171027, 16.676035], [9.851674, 4.936952, 0.010568], [7.326209, -0.10142, 0.010568], [7.342481, 2.404058, 0.010568], [2.287836, 2.424045, 0.010568], [2.275986, 4.945088, 0.010568], [1.011396, 1.151319, 1.744479], [8.616992, 1.171027, 1.815255], [8.618643, 3.662441, 1.815255], [3.520868, 3.698556, 1.815255], [6.051698, 1.131611, 1.815255], [2.287667, 2.34322, 3.549598], [2.275986, 4.945088, 3.772865], [4.793484, 2.488598, 3.549598], [7.407034, -0.10159, 3.549598], [7.261656, 2.404228, 3.549598], [8.144241, 2.110032, 12.784675], [2.581862, 3.225805, 12.784675], [9.557649, 4.135192, 12.784675], [6.524449, 0.192605, 12.784675], [1.011396, 1.151319, 13.007942], [2.275986, 4.945088, 10.979556], [4.32593, 3.430202, 11.050332], [6.320052, 1.936674, 11.050332], [8.348638, 0.365964, 11.050332], [7.81358, 3.930795, 11.050332], [6.58921, 0.144246, 9.245645], [1.011396, 1.151319, 9.245645], [8.07948, 2.158392, 9.245645], [2.533503, 3.161043, 9.245645], [9.606008, 4.199954, 9.245645], [8.348638, 0.365964, 7.440958], [2.755221, 1.401616, 7.440958], [2.275986, 4.945088, 7.511733], [4.32593, 3.430202, 7.440958], [6.320052, 1.936674, 7.440958], [2.581862, 3.225805, 5.706615], [9.557649, 4.135192, 5.706615], [6.524449, 0.192605, 5.706615], [1.011396, 1.151319, 5.483348], [8.144241, 2.110032, 5.706615], [2.203297, -0.124952, 14.941692], [7.346026, 4.872399, 14.941692], [4.805165, -0.113271, 14.718425], [4.793484, 2.488598, 14.941692], [4.877854, 4.956769, 14.941692], [3.560283, 1.133261, 16.676035], [6.050047, -1.359803, 16.676035], [3.522518, 6.18997, 16.676035], [6.069755, 3.680498, 16.74681], [6.087813, 6.229386, 16.676035], [4.793315, 2.407773, 0.010568], [4.797029, 4.956939, 0.010568], [2.284122, -0.125122, 0.010568], [7.346196, 4.953224, 0.010568], [4.805165, -0.113271, 0.010568], [6.069755, 3.680498, 1.744479], [6.087813, 6.229386, 1.815255], [3.560283, 1.133261, 1.815255], [6.050047, -1.359803, 1.815255], [3.522518, 6.18997, 1.815255], [7.346026, 4.872399, 3.549598], [4.805165, -0.113271, 3.772865], [9.851844, 5.017777, 3.549598], [4.877854, 4.956769, 3.549598], [2.203297, -0.124952, 3.549598], [3.085882, -0.419147, 12.784675], [7.640221, 5.754985, 12.784675], [4.499289, 1.606012, 12.784675], [3.995269, 5.250964, 12.784675], [6.069755, 3.680498, 13.007942], [4.805165, -0.113271, 10.979556], [6.85511, -1.628158, 11.050332], [3.790872, 6.995033, 11.050332], [5.819459, 5.424323, 11.050332], [2.755221, 1.401616, 11.050332], [4.060031, 5.202605, 9.245645], [6.069755, 3.680498, 9.245645], [3.02112, -0.370788, 9.245645], [7.591862, 5.690223, 9.245645], [4.547648, 1.670774, 9.245645], [5.819459, 5.424323, 7.440958], [7.81358, 3.930795, 7.440958], [4.805165, -0.113271, 7.511733], [6.85511, -1.628158, 7.440958], [3.790872, 6.995033, 7.440958], [7.640221, 5.754985, 5.706615], [4.499289, 1.606012, 5.706615], [3.995269, 5.250964, 5.706615], [6.069755, 3.680498, 5.483348], [3.085882, -0.419147, 5.706615]]}}, {"cell": "Σ5(100) twist boundary with one Ni", "site": "in place of one Cu, 0.0 Å from site 4, 12 neighbours at 2.49–2.54 Å and the next at 3.46", "energy_from_the_grain_eV": -0.011, "dft_version": "0.2.0", "k_mesh": [4, 4, 2], "energy_eV": -662330.5384058387, "stress_GPa": [[2.1108, 0.0, -0.0], [0.0, 2.1108, -0.0], [-0.0, -0.0, 0.5107]], "total_site_moment_bohr_magnetons": 0.0, "start_made_by": "relaxation in the learned potential PET-OMat", "start_angstrom": {"symbols": ["Cu", "Cu", "Cu", "Cu", "Cu", "Cu", "Cu", "Cu", "Cu", "Cu", "Cu", "Cu", "Cu", "Cu", "Cu", "Cu", "Cu", "Cu", "Cu", "Cu", "Cu", "Cu", "Cu", "Cu", "Cu", "Cu", "Cu", "Cu", "Cu", "Cu", "Cu", "Cu", "Cu", "Cu", "Cu", "Cu", "Cu", "Cu", "Cu", "Cu", "Cu", "Cu", "Cu", "Cu", "Cu", "Cu", "Cu", "Cu", "Cu", "Cu", "Cu", "Cu", "Cu", "Cu", "Cu", "Cu", "Cu", "Cu", "Cu", "Cu", "Cu", "Cu", "Cu", "Cu", "Cu", "Cu", "Cu", "Cu", "Cu", "Cu", "Cu", "Cu", "Cu", "Cu", "Cu", "Cu", "Cu", "Cu", "Cu", "Cu", "Cu", "Cu", "Cu", "Cu", "Cu", "Cu", "Cu", "Cu", "Cu", "Cu", "Cu", "Cu", "Ni", "Cu", "Cu", "Cu", "Cu", "Cu", "Cu", "Cu"], "cell": [[7.587539, -2.52918, 0.0], [2.52918, 7.587539, 0.0], [0.0, 0.0, 18.470154]], "positions": [[7.262988, 2.407392, 14.944399], [2.288688, 2.347303, 14.944399], [2.276703, 4.948557, 14.721643], [9.852256, 5.020631, 14.944399], [7.407903, -0.098363, 14.945061], [8.618906, 3.665885, 16.680993], [3.522039, 3.70205, 16.680993], [6.052636, 1.135373, 16.680752], [1.012113, 1.154788, 16.751516], [8.617734, 1.174041, 16.680993], [9.852728, 4.941111, 0.01697], [7.326264, -0.097467, 0.017124], [7.342508, 2.407864, 0.01697], [2.288216, 2.426823, 0.01697], [2.276703, 4.948557, 0.015363], [1.012113, 1.154788, 1.751756], [8.61657, 1.175601, 1.821326], [8.620465, 3.667049, 1.821326], [3.520479, 3.700886, 1.821326], [6.050904, 1.135937, 1.824522], [2.284934, 2.345114, 3.555639], [2.276703, 4.948557, 3.779189], [4.788669, 2.492436, 3.562032], [7.408121, -0.092589, 3.562032], [7.260798, 2.411146, 3.555639], [8.144591, 2.113741, 12.785432], [2.582339, 3.228907, 12.785432], [9.558606, 4.139027, 12.785432], [6.525268, 0.195855, 12.787153], [1.012113, 1.154788, 13.010579], [2.276703, 4.948557, 10.980497], [4.327433, 3.43257, 11.049409], [6.320924, 1.938863, 11.05152], [8.348255, 0.368647, 11.049409], [7.813512, 3.935364, 11.049409], [6.583413, 0.144245, 9.241835], [1.012113, 1.154788, 9.247383], [8.080406, 2.157876, 9.24661], [2.538204, 3.164721, 9.24661], [9.602741, 4.203213, 9.24661], [8.357007, 0.360891, 7.443989], [2.77119, 1.401415, 7.448856], [2.276703, 4.948557, 7.512841], [4.335189, 3.441322, 7.443989], [6.3171, 1.92489, 7.448856], [2.59537, 3.227804, 5.711149], [9.545575, 4.140131, 5.711149], [6.518285, 0.181255, 5.723192], [1.012113, 1.154788, 5.491614], [8.143488, 2.10071, 5.711149], [2.203861, -0.121242, 14.945061], [7.346502, 4.875716, 14.945061], [4.805882, -0.109802, 14.722647], [4.794443, 2.492219, 14.945061], [4.877957, 4.960543, 14.944399], [3.560707, 1.136951, 16.680752], [6.051058, -1.356556, 16.680752], [3.52321, 6.193893, 16.680993], [6.070472, 3.683967, 16.751516], [6.088309, 6.232561, 16.680752], [4.793547, 2.410579, 0.017124], [4.798437, 4.960071, 0.01697], [2.285501, -0.122138, 0.017124], [7.347398, 4.957355, 0.017124], [4.805882, -0.109802, 0.016838], [6.070472, 3.683967, 1.751756], [6.09004, 6.231998, 1.824522], [3.560143, 1.13522, 1.824522], [6.051621, -1.354824, 1.824522], [3.524374, 6.192334, 1.821326], [7.352276, 4.875498, 3.562032], [4.805882, -0.109802, 3.779608], [9.856011, 5.022821, 3.555639], [4.880146, 4.956788, 3.555639], [2.203644, -0.127016, 3.562032], [3.086496, -0.415459, 12.787153], [7.640719, 5.758351, 12.787153], [4.500225, 1.609584, 12.787153], [3.996353, 5.254193, 12.785432], [6.070472, 3.683967, 13.010579], [4.805882, -0.109802, 10.982373], [6.854547, -1.624844, 11.05152], [3.79269, 6.999287, 11.049409], [5.82002, 5.429072, 11.05152], [2.757217, 1.40524, 11.05152], [4.060539, 5.210058, 9.24661], [6.070472, 3.683967, 9.247383], [3.028351, -0.36385, 9.241835], [7.58911, 5.700206, 9.241835], [4.551835, 1.667729, 9.241835], [5.823845, 5.443044, 7.448856], [7.805755, 3.926612, 7.443989], [4.805882, -0.109802, 7.519402], [6.840575, -1.62102, 7.448856], [3.783938, 7.007044, 7.443989], [7.626119, 5.765334, 5.723192], [4.514825, 1.6026, 5.723192], [3.997456, 5.267224, 5.711149], [6.070472, 3.683967, 5.491614], [3.09348, -0.400859, 5.723192]]}, "relaxed_by_dft_angstrom": {"symbols": ["Cu", "Cu", "Cu", "Cu", "Cu", "Cu", "Cu", "Cu", "Cu", "Cu", "Cu", "Cu", "Cu", "Cu", "Cu", "Cu", "Cu", "Cu", "Cu", "Cu", "Cu", "Cu", "Cu", "Cu", "Cu", "Cu", "Cu", "Cu", "Cu", "Cu", "Cu", "Cu", "Cu", "Cu", "Cu", "Cu", "Cu", "Cu", "Cu", "Cu", "Cu", "Cu", "Cu", "Cu", "Cu", "Cu", "Cu", "Cu", "Cu", "Cu", "Cu", "Cu", "Cu", "Cu", "Cu", "Cu", "Cu", "Cu", "Cu", "Cu", "Cu", "Cu", "Cu", "Cu", "Cu", "Cu", "Cu", "Cu", "Cu", "Cu", "Cu", "Cu", "Cu", "Cu", "Cu", "Cu", "Cu", "Cu", "Cu", "Cu", "Cu", "Cu", "Cu", "Cu", "Cu", "Cu", "Cu", "Cu", "Cu", "Cu", "Cu", "Cu", "Ni", "Cu", "Cu", "Cu", "Cu", "Cu", "Cu", "Cu"], "cell": [[7.587539, -2.52918, 0.0], [2.52918, 7.587539, 0.0], [0.0, 0.0, 18.470154]], "positions": [[7.262988, 2.407392, 14.944399], [2.288688, 2.347303, 14.944399], [2.276703, 4.948557, 14.721643], [9.852256, 5.020631, 14.944399], [7.407903, -0.098363, 14.945061], [8.618906, 3.665885, 16.680993], [3.522039, 3.70205, 16.680993], [6.052636, 1.135373, 16.680752], [1.012113, 1.154788, 16.751516], [8.617734, 1.174041, 16.680993], [9.852728, 4.941111, 0.01697], [7.326264, -0.097467, 0.017124], [7.342508, 2.407864, 0.01697], [2.288216, 2.426823, 0.01697], [2.276703, 4.948557, 0.015363], [1.012113, 1.154788, 1.751756], [8.61657, 1.175601, 1.821326], [8.620465, 3.667049, 1.821326], [3.520479, 3.700886, 1.821326], [6.050904, 1.135937, 1.824522], [2.284934, 2.345114, 3.555639], [2.276703, 4.948557, 3.779189], [4.788669, 2.492436, 3.562032], [7.408121, -0.092589, 3.562032], [7.260798, 2.411146, 3.555639], [8.144592, 2.113741, 12.785432], [2.582339, 3.228907, 12.785432], [9.558606, 4.139027, 12.785432], [6.525268, 0.195855, 12.787153], [1.012113, 1.154788, 13.010579], [2.276703, 4.948557, 10.980497], [4.327433, 3.43257, 11.049409], [6.320924, 1.938863, 11.05152], [8.348255, 0.368647, 11.049409], [7.813512, 3.935364, 11.049409], [6.583413, 0.144245, 9.241835], [1.012113, 1.154788, 9.247383], [8.080406, 2.157876, 9.24661], [2.538204, 3.164721, 9.24661], [9.602741, 4.203213, 9.24661], [8.357007, 0.360891, 7.443989], [2.77119, 1.401415, 7.448856], [2.276703, 4.948557, 7.512841], [4.335189, 3.441322, 7.443989], [6.3171, 1.92489, 7.448856], [2.59537, 3.227804, 5.711149], [9.545575, 4.140131, 5.711149], [6.518285, 0.181255, 5.723192], [1.012113, 1.154788, 5.491614], [8.143488, 2.10071, 5.711149], [2.203861, -0.121242, 14.945061], [7.346502, 4.875716, 14.945061], [4.805882, -0.109802, 14.722647], [4.794443, 2.492219, 14.945061], [4.877957, 4.960543, 14.944399], [3.560707, 1.136951, 16.680752], [6.051058, -1.356556, 16.680752], [3.52321, 6.193893, 16.680993], [6.070472, 3.683967, 16.751516], [6.088309, 6.232561, 16.680752], [4.793547, 2.410579, 0.017124], [4.798437, 4.960071, 0.01697], [2.285501, -0.122138, 0.017124], [7.347398, 4.957355, 0.017124], [4.805882, -0.109802, 0.016838], [6.070472, 3.683967, 1.751756], [6.09004, 6.231998, 1.824522], [3.560143, 1.13522, 1.824522], [6.051621, -1.354824, 1.824522], [3.524374, 6.192334, 1.821326], [7.352276, 4.875498, 3.562032], [4.805882, -0.109802, 3.779608], [9.856011, 5.022821, 3.555639], [4.880146, 4.956788, 3.555639], [2.203644, -0.127016, 3.562032], [3.086496, -0.415459, 12.787153], [7.640719, 5.758351, 12.787153], [4.500225, 1.609584, 12.787153], [3.996353, 5.254193, 12.785432], [6.070472, 3.683967, 13.010579], [4.805882, -0.109802, 10.982373], [6.854547, -1.624844, 11.05152], [3.79269, 6.999287, 11.049409], [5.82002, 5.429072, 11.05152], [2.757217, 1.40524, 11.05152], [4.060539, 5.210058, 9.24661], [6.070472, 3.683967, 9.247383], [3.028351, -0.36385, 9.241835], [7.58911, 5.700206, 9.241835], [4.551835, 1.667729, 9.241835], [5.823845, 5.443044, 7.448856], [7.805755, 3.926612, 7.443989], [4.805882, -0.109802, 7.519402], [6.840575, -1.62102, 7.448856], [3.783938, 7.007044, 7.443989], [7.626119, 5.765334, 5.723192], [4.514825, 1.6026, 5.723192], [3.997456, 5.267224, 5.711149], [6.070472, 3.683967, 5.491614], [3.09348, -0.400859, 5.723192]]}}, {"cell": "Σ5(100) twist boundary with one Ni", "site": "in place of one Cu, 0.1 Å from site 1, with like sites only 2.35 Å apart, 10 neighbours at 2.33–2.60 Å and the next at 3.25", "energy_from_the_grain_eV": 0.065, "dft_version": "0.2.0", "k_mesh": [4, 4, 2], "energy_eV": -662330.4614195285, "stress_GPa": [[2.0816, -0.0096, -0.0265], [-0.0096, 2.0948, 0.0656], [-0.0265, 0.0656, 0.5631]], "total_site_moment_bohr_magnetons": 0.0, "start_made_by": "relaxation in the learned potential PET-OMat", "start_angstrom": {"symbols": ["Cu", "Cu", "Cu", "Cu", "Cu", "Cu", "Cu", "Cu", "Cu", "Cu", "Cu", "Cu", "Cu", "Cu", "Cu", "Cu", "Cu", "Cu", "Cu", "Cu", "Cu", "Cu", "Cu", "Cu", "Cu", "Cu", "Cu", "Cu", "Cu", "Cu", "Cu", "Cu", "Cu", "Cu", "Cu", "Cu", "Cu", "Cu", "Cu", "Cu", "Cu", "Cu", "Cu", "Cu", "Cu", "Cu", "Cu", "Cu", "Cu", "Cu", "Cu", "Cu", "Cu", "Ni", "Cu", "Cu", "Cu", "Cu", "Cu", "Cu", "Cu", "Cu", "Cu", "Cu", "Cu", "Cu", "Cu", "Cu", "Cu", "Cu", "Cu", "Cu", "Cu", "Cu", "Cu", "Cu", "Cu", "Cu", "Cu", "Cu", "Cu", "Cu", "Cu", "Cu", "Cu", "Cu", "Cu", "Cu", "Cu", "Cu", "Cu", "Cu", "Cu", "Cu", "Cu", "Cu", "Cu", "Cu", "Cu", "Cu"], "cell": [[7.587539, -2.52918, 0.0], [2.52918, 7.587539, 0.0], [0.0, 0.0, 18.470154]], "positions": [[7.267076, 2.385467, 14.948225], [2.3392, 2.305831, 14.923978], [2.275087, 4.934268, 14.723708], [9.867318, 4.998245, 14.953076], [7.433754, -0.120923, 14.939793], [8.63078, 3.643299, 16.678876], [3.538855, 3.664401, 16.66689], [6.065623, 1.114802, 16.670383], [1.033801, 1.131498, 16.742461], [8.638888, 1.147431, 16.669937], [9.867668, 4.918433, 0.010958], [7.342795, -0.120622, 0.005774], [7.359442, 2.382102, 0.011647], [2.304659, 2.401772, 0.011164], [2.291368, 4.919235, 0.008917], [1.028399, 1.134765, 1.746367], [8.633082, 1.149261, 1.821143], [8.632235, 3.642682, 1.813796], [3.534265, 3.677239, 1.819133], [6.067737, 1.11149, 1.812481], [2.309492, 2.322018, 3.564486], [2.280511, 4.937504, 3.775155], [4.815859, 2.467471, 3.543978], [7.416928, -0.123447, 3.552273], [7.274227, 2.383114, 3.551942], [8.128464, 2.145058, 12.783544], [2.559343, 3.262027, 12.789564], [9.541103, 4.160929, 12.789321], [6.50649, 0.229576, 12.80435], [1.002543, 1.164742, 13.011439], [2.266305, 4.976178, 10.98897], [4.311415, 3.461193, 11.065843], [6.29842, 1.964626, 11.061022], [8.331241, 0.394485, 11.060037], [7.795733, 3.958773, 11.056561], [6.575384, 0.171974, 9.253474], [0.997287, 1.18029, 9.253804], [8.065126, 2.186419, 9.254744], [2.519668, 3.192297, 9.253544], [9.592593, 4.22994, 9.254164], [8.333723, 0.392108, 7.447444], [2.741749, 1.430571, 7.450687], [2.266058, 4.974329, 7.518591], [4.312685, 3.4594, 7.442823], [6.306012, 1.96236, 7.447264], [2.56368, 3.252789, 5.712729], [9.53966, 4.16086, 5.710184], [6.515076, 0.223546, 5.70036], [1.003593, 1.163432, 5.489054], [8.134591, 2.141353, 5.720913], [2.208331, -0.168565, 14.940631], [7.360727, 4.858112, 14.939068], [4.808911, -0.107285, 14.726869], [4.83089, 2.456426, 14.975913], [4.879544, 4.905311, 14.953562], [3.579648, 1.109577, 16.672655], [6.065174, -1.376315, 16.674601], [3.534647, 6.162951, 16.682365], [6.085824, 3.659379, 16.750962], [6.100481, 6.205046, 16.673727], [4.808652, 2.386739, 0.010694], [4.811313, 4.933252, 0.012105], [2.30032, -0.146517, 0.009459], [7.361499, 4.934183, 0.010596], [4.820763, -0.134171, 0.011419], [6.087206, 3.662774, 1.746294], [6.102469, 6.208231, 1.819866], [3.57319, 1.112932, 1.816425], [6.063555, -1.378445, 1.817242], [3.537498, 6.168742, 1.812282], [7.366229, 4.853657, 3.56067], [4.808098, -0.12065, 3.7752], [9.870962, 4.997365, 3.543134], [4.887423, 4.934086, 3.552767], [2.212131, -0.148602, 3.552584], [3.081083, -0.378497, 12.777134], [7.620833, 5.778231, 12.791068], [4.469295, 1.64533, 12.82104], [3.992113, 5.291612, 12.808575], [6.047134, 3.678748, 13.032745], [4.794445, -0.077947, 10.989454], [6.839686, -1.597577, 11.062749], [3.778914, 7.022882, 11.057092], [5.806767, 5.450084, 11.061366], [2.744821, 1.435572, 11.05359], [4.048137, 5.230347, 9.254481], [6.054033, 3.708558, 9.253702], [3.00987, -0.343257, 9.252728], [7.578456, 5.720144, 9.253947], [4.533711, 1.701759, 9.25182], [5.805833, 5.450731, 7.446374], [7.800194, 3.959047, 7.451557], [4.79587, -0.084754, 7.516962], [6.841488, -1.600117, 7.443431], [3.77707, 7.021154, 7.448656], [7.621971, 5.779756, 5.711306], [4.481477, 1.63294, 5.710499], [3.986581, 5.283937, 5.700982], [6.062732, 3.692637, 5.488213], [3.076861, -0.386582, 5.720486]]}, "relaxed_by_dft_angstrom": {"symbols": ["Cu", "Cu", "Cu", "Cu", "Cu", "Cu", "Cu", "Cu", "Cu", "Cu", "Cu", "Cu", "Cu", "Cu", "Cu", "Cu", "Cu", "Cu", "Cu", "Cu", "Cu", "Cu", "Cu", "Cu", "Cu", "Cu", "Cu", "Cu", "Cu", "Cu", "Cu", "Cu", "Cu", "Cu", "Cu", "Cu", "Cu", "Cu", "Cu", "Cu", "Cu", "Cu", "Cu", "Cu", "Cu", "Cu", "Cu", "Cu", "Cu", "Cu", "Cu", "Cu", "Cu", "Ni", "Cu", "Cu", "Cu", "Cu", "Cu", "Cu", "Cu", "Cu", "Cu", "Cu", "Cu", "Cu", "Cu", "Cu", "Cu", "Cu", "Cu", "Cu", "Cu", "Cu", "Cu", "Cu", "Cu", "Cu", "Cu", "Cu", "Cu", "Cu", "Cu", "Cu", "Cu", "Cu", "Cu", "Cu", "Cu", "Cu", "Cu", "Cu", "Cu", "Cu", "Cu", "Cu", "Cu", "Cu", "Cu", "Cu"], "cell": [[7.587539, -2.52918, 0.0], [2.52918, 7.587539, 0.0], [0.0, 0.0, 18.470154]], "positions": [[7.267076, 2.385467, 14.948225], [2.3392, 2.305831, 14.923978], [2.275087, 4.934268, 14.723708], [9.867318, 4.998245, 14.953076], [7.433754, -0.120923, 14.939793], [8.63078, 3.643299, 16.678876], [3.538855, 3.664401, 16.66689], [6.065623, 1.114802, 16.670383], [1.033801, 1.131498, 16.742461], [8.638888, 1.147431, 16.669937], [9.867668, 4.918433, 0.010958], [7.342795, -0.120622, 0.005774], [7.359442, 2.382102, 0.011647], [2.304659, 2.401772, 0.011164], [2.291368, 4.919235, 0.008917], [1.028399, 1.134765, 1.746367], [8.633082, 1.149261, 1.821143], [8.632235, 3.642682, 1.813796], [3.534265, 3.677239, 1.819133], [6.067737, 1.11149, 1.812481], [2.309492, 2.322018, 3.564486], [2.280511, 4.937504, 3.775155], [4.815859, 2.467471, 3.543978], [7.416928, -0.123447, 3.552273], [7.274227, 2.383114, 3.551942], [8.128464, 2.145058, 12.783544], [2.559343, 3.262027, 12.789564], [9.541103, 4.160929, 12.789321], [6.50649, 0.229576, 12.80435], [1.002543, 1.164742, 13.011439], [2.266305, 4.976178, 10.98897], [4.311415, 3.461193, 11.065843], [6.29842, 1.964626, 11.061022], [8.331241, 0.394485, 11.060037], [7.795733, 3.958773, 11.056561], [6.575384, 0.171974, 9.253474], [0.997287, 1.18029, 9.253804], [8.065126, 2.186419, 9.254744], [2.519668, 3.192297, 9.253544], [9.592593, 4.22994, 9.254164], [8.333723, 0.392108, 7.447444], [2.741749, 1.430571, 7.450687], [2.266058, 4.974329, 7.518591], [4.312685, 3.4594, 7.442823], [6.306012, 1.96236, 7.447264], [2.56368, 3.252789, 5.712729], [9.53966, 4.16086, 5.710184], [6.515076, 0.223546, 5.70036], [1.003593, 1.163432, 5.489054], [8.134591, 2.141353, 5.720913], [2.208331, -0.168565, 14.940631], [7.360727, 4.858112, 14.939068], [4.808911, -0.107285, 14.726869], [4.83089, 2.456426, 14.975913], [4.879544, 4.905311, 14.953562], [3.579648, 1.109577, 16.672655], [6.065174, -1.376315, 16.674601], [3.534647, 6.162951, 16.682365], [6.085824, 3.659379, 16.750962], [6.100481, 6.205046, 16.673727], [4.808652, 2.386739, 0.010694], [4.811313, 4.933252, 0.012105], [2.30032, -0.146517, 0.009459], [7.361499, 4.934183, 0.010596], [4.820763, -0.134171, 0.011419], [6.087206, 3.662774, 1.746294], [6.102469, 6.208231, 1.819866], [3.57319, 1.112932, 1.816425], [6.063555, -1.378445, 1.817242], [3.537498, 6.168742, 1.812282], [7.366229, 4.853657, 3.56067], [4.808098, -0.12065, 3.7752], [9.870962, 4.997365, 3.543134], [4.887423, 4.934086, 3.552767], [2.212131, -0.148602, 3.552584], [3.081083, -0.378497, 12.777134], [7.620833, 5.778231, 12.791068], [4.469295, 1.64533, 12.82104], [3.992113, 5.291612, 12.808575], [6.047134, 3.678748, 13.032745], [4.794445, -0.077947, 10.989454], [6.839686, -1.597577, 11.062749], [3.778914, 7.022882, 11.057092], [5.806767, 5.450084, 11.061366], [2.744821, 1.435572, 11.05359], [4.048137, 5.230347, 9.254481], [6.054033, 3.708558, 9.253702], [3.00987, -0.343257, 9.252728], [7.578456, 5.720144, 9.253947], [4.533711, 1.701759, 9.25182], [5.805833, 5.450731, 7.446374], [7.800194, 3.959047, 7.451557], [4.79587, -0.084754, 7.516962], [6.841488, -1.600117, 7.443431], [3.77707, 7.021154, 7.448656], [7.621971, 5.779756, 5.711306], [4.481477, 1.63294, 5.710499], [3.986581, 5.283937, 5.700982], [6.062732, 3.692637, 5.488213], [3.076861, -0.386582, 5.720486]]}}, {"cell": "Σ5(100) twist boundary with one Ni", "site": "in place of one Cu, 0.0 Å from site 2, 12 neighbours at 2.60–2.61 Å and the next at 3.53", "energy_from_the_grain_eV": 0.136, "dft_version": "0.2.0", "k_mesh": [4, 4, 2], "energy_eV": -662330.3904041629, "stress_GPa": [[2.1023, 0.0, -0.0], [0.0, 2.1023, -0.0], [-0.0, -0.0, 0.5526]], "total_site_moment_bohr_magnetons": 0.0, "start_made_by": "relaxation in the learned potential PET-OMat", "start_angstrom": {"symbols": ["Cu", "Cu", "Cu", "Cu", "Cu", "Cu", "Cu", "Cu", "Cu", "Cu", "Cu", "Cu", "Cu", "Cu", "Cu", "Cu", "Cu", "Cu", "Cu", "Cu", "Cu", "Ni", "Cu", "Cu", "Cu", "Cu", "Cu", "Cu", "Cu", "Cu", "Cu", "Cu", "Cu", "Cu", "Cu", "Cu", "Cu", "Cu", "Cu", "Cu", "Cu", "Cu", "Cu", "Cu", "Cu", "Cu", "Cu", "Cu", "Cu", "Cu", "Cu", "Cu", "Cu", "Cu", "Cu", "Cu", "Cu", "Cu", "Cu", "Cu", "Cu", "Cu", "Cu", "Cu", "Cu", "Cu", "Cu", "Cu", "Cu", "Cu", "Cu", "Cu", "Cu", "Cu", "Cu", "Cu", "Cu", "Cu", "Cu", "Cu", "Cu", "Cu", "Cu", "Cu", "Cu", "Cu", "Cu", "Cu", "Cu", "Cu", "Cu", "Cu", "Cu", "Cu", "Cu", "Cu", "Cu", "Cu", "Cu", "Cu"], "cell": [[7.587539, -2.52918, 0.0], [2.52918, 7.587539, 0.0], [0.0, 0.0, 18.470154]], "positions": [[7.262403, 2.407887, 14.948038], [2.288193, 2.346719, 14.948038], [2.276703, 4.948557, 14.724163], [9.852751, 5.021216, 14.948038], [7.40749, -0.097537, 14.948374], [8.619296, 3.665705, 16.684318], [3.521649, 3.702229, 16.684318], [6.052405, 1.135646, 16.684466], [1.012113, 1.154788, 16.755081], [8.617914, 1.174431, 16.684318], [9.852089, 4.939401, 0.020258], [7.328878, -0.096414, 0.021652], [7.344218, 2.407225, 0.020258], [2.288855, 2.428533, 0.020258], [2.276703, 4.948557, 0.019592], [1.012113, 1.154788, 1.753565], [8.623066, 1.17914, 1.831402], [8.624005, 3.660553, 1.831402], [3.51694, 3.707381, 1.831402], [6.05399, 1.134545, 1.82373], [2.287681, 2.361729, 3.552044], [2.276703, 4.948557, 3.76966], [4.800925, 2.49087, 3.554575], [7.406555, -0.104845, 3.554575], [7.277414, 2.408399, 3.552044], [8.144461, 2.113166, 12.789253], [2.582914, 3.228776, 12.789253], [9.55803, 4.139158, 12.789253], [6.525482, 0.194539, 12.78908], [1.012113, 1.154788, 13.013319], [2.276703, 4.948557, 10.983562], [4.326874, 3.43372, 11.0536], [6.321351, 1.939742, 11.053164], [8.349405, 0.369206, 11.0536], [7.81407, 3.934214, 11.0536], [6.590391, 0.147823, 9.247292], [1.012113, 1.154788, 9.247378], [8.080756, 2.161835, 9.24704], [2.534245, 3.165072, 9.24704], [9.606699, 4.202863, 9.24704], [8.350161, 0.37015, 7.439985], [2.754317, 1.407262, 7.440928], [2.276703, 4.948557, 7.511583], [4.32593, 3.434476, 7.439985], [6.322947, 1.941763, 7.440928], [2.586163, 3.238181, 5.699704], [9.554781, 4.129754, 5.699704], [6.524818, 0.197712, 5.710095], [1.012113, 1.154788, 5.483468], [8.153865, 2.109917, 5.699704], [2.204275, -0.122067, 14.948374], [7.347328, 4.876129, 14.948374], [4.805882, -0.109802, 14.72418], [4.793617, 2.491805, 14.948374], [4.878541, 4.960048, 14.948038], [3.560434, 1.13672, 16.684466], [6.051331, -1.356325, 16.684466], [3.523031, 6.193503, 16.684318], [6.070472, 3.683967, 16.755081], [6.08854, 6.232288, 16.684466], [4.792494, 2.413193, 0.021652], [4.796727, 4.96071, 0.020258], [2.282887, -0.12319, 0.021652], [7.348451, 4.954741, 0.021652], [4.805882, -0.109802, 0.01843], [6.070472, 3.683967, 1.753565], [6.086955, 6.233389, 1.82373], [3.561535, 1.138306, 1.82373], [6.05023, -1.35791, 1.82373], [3.517879, 6.188794, 1.831402], [7.34002, 4.877064, 3.554575], [4.805882, -0.109802, 3.778099], [9.853263, 5.006205, 3.552044], [4.863531, 4.959536, 3.552044], [2.20521, -0.11476, 3.554575], [3.086282, -0.414143, 12.78908], [7.639403, 5.758137, 12.78908], [4.501541, 1.609798, 12.78908], [3.996484, 5.254769, 12.789253], [6.070472, 3.683967, 13.013319], [4.805882, -0.109802, 10.982373], [6.855427, -1.625271, 11.053164], [3.79154, 6.998729, 11.0536], [5.819594, 5.428192, 11.053164], [2.756338, 1.405666, 11.053164], [4.060188, 5.2061, 9.24704], [6.070472, 3.683967, 9.247378], [3.021374, -0.367428, 9.247292], [7.592688, 5.693228, 9.247292], [4.548257, 1.674706, 9.247292], [5.817998, 5.426172, 7.440928], [7.815014, 3.933458, 7.439985], [4.805882, -0.109802, 7.514664], [6.857447, -1.626866, 7.440928], [3.790784, 6.997785, 7.439985], [7.642576, 5.758801, 5.710095], [4.498368, 1.609134, 5.710095], [3.987079, 5.258018, 5.699704], [6.070472, 3.683967, 5.483468], [3.086947, -0.417316, 5.710095]]}, "relaxed_by_dft_angstrom": {"symbols": ["Cu", "Cu", "Cu", "Cu", "Cu", "Cu", "Cu", "Cu", "Cu", "Cu", "Cu", "Cu", "Cu", "Cu", "Cu", "Cu", "Cu", "Cu", "Cu", "Cu", "Cu", "Ni", "Cu", "Cu", "Cu", "Cu", "Cu", "Cu", "Cu", "Cu", "Cu", "Cu", "Cu", "Cu", "Cu", "Cu", "Cu", "Cu", "Cu", "Cu", "Cu", "Cu", "Cu", "Cu", "Cu", "Cu", "Cu", "Cu", "Cu", "Cu", "Cu", "Cu", "Cu", "Cu", "Cu", "Cu", "Cu", "Cu", "Cu", "Cu", "Cu", "Cu", "Cu", "Cu", "Cu", "Cu", "Cu", "Cu", "Cu", "Cu", "Cu", "Cu", "Cu", "Cu", "Cu", "Cu", "Cu", "Cu", "Cu", "Cu", "Cu", "Cu", "Cu", "Cu", "Cu", "Cu", "Cu", "Cu", "Cu", "Cu", "Cu", "Cu", "Cu", "Cu", "Cu", "Cu", "Cu", "Cu", "Cu", "Cu"], "cell": [[7.587539, -2.52918, 0.0], [2.52918, 7.587539, 0.0], [0.0, 0.0, 18.470154]], "positions": [[7.262403, 2.407887, 14.948038], [2.288193, 2.346719, 14.948038], [2.276703, 4.948557, 14.724163], [9.852751, 5.021216, 14.948038], [7.40749, -0.097537, 14.948374], [8.619296, 3.665705, 16.684318], [3.521649, 3.702229, 16.684318], [6.052405, 1.135646, 16.684466], [1.012113, 1.154788, 16.755081], [8.617914, 1.174431, 16.684318], [9.852089, 4.939401, 0.020258], [7.328878, -0.096414, 0.021652], [7.344218, 2.407225, 0.020258], [2.288855, 2.428533, 0.020258], [2.276703, 4.948557, 0.019592], [1.012113, 1.154788, 1.753565], [8.623066, 1.17914, 1.831402], [8.624005, 3.660553, 1.831402], [3.51694, 3.707381, 1.831402], [6.05399, 1.134545, 1.82373], [2.287681, 2.361729, 3.552044], [2.276703, 4.948557, 3.76966], [4.800925, 2.49087, 3.554575], [7.406555, -0.104845, 3.554575], [7.277414, 2.408399, 3.552044], [8.144461, 2.113166, 12.789253], [2.582914, 3.228776, 12.789253], [9.55803, 4.139158, 12.789253], [6.525482, 0.194539, 12.78908], [1.012113, 1.154788, 13.013319], [2.276703, 4.948557, 10.983562], [4.326874, 3.43372, 11.0536], [6.321351, 1.939742, 11.053164], [8.349405, 0.369206, 11.0536], [7.81407, 3.934214, 11.0536], [6.590391, 0.147823, 9.247292], [1.012113, 1.154788, 9.247378], [8.080756, 2.161835, 9.24704], [2.534245, 3.165072, 9.24704], [9.606699, 4.202863, 9.24704], [8.350161, 0.37015, 7.439985], [2.754317, 1.407262, 7.440928], [2.276703, 4.948557, 7.511583], [4.32593, 3.434476, 7.439985], [6.322947, 1.941763, 7.440928], [2.586163, 3.238181, 5.699704], [9.554781, 4.129754, 5.699704], [6.524818, 0.197712, 5.710095], [1.012113, 1.154788, 5.483468], [8.153865, 2.109917, 5.699704], [2.204275, -0.122067, 14.948374], [7.347328, 4.876129, 14.948374], [4.805882, -0.109802, 14.72418], [4.793617, 2.491805, 14.948374], [4.878541, 4.960048, 14.948038], [3.560434, 1.13672, 16.684466], [6.051331, -1.356325, 16.684466], [3.523031, 6.193503, 16.684318], [6.070472, 3.683967, 16.755081], [6.08854, 6.232288, 16.684466], [4.792494, 2.413193, 0.021652], [4.796727, 4.96071, 0.020258], [2.282887, -0.12319, 0.021652], [7.348451, 4.954741, 0.021652], [4.805882, -0.109802, 0.01843], [6.070472, 3.683967, 1.753565], [6.086955, 6.233389, 1.82373], [3.561535, 1.138306, 1.82373], [6.05023, -1.35791, 1.82373], [3.517879, 6.188794, 1.831402], [7.34002, 4.877064, 3.554575], [4.805882, -0.109802, 3.778099], [9.853263, 5.006205, 3.552044], [4.863531, 4.959536, 3.552044], [2.20521, -0.11476, 3.554575], [3.086282, -0.414143, 12.78908], [7.639403, 5.758137, 12.78908], [4.501541, 1.609798, 12.78908], [3.996484, 5.254769, 12.789253], [6.070472, 3.683967, 13.013319], [4.805882, -0.109802, 10.982373], [6.855427, -1.625271, 11.053164], [3.79154, 6.998729, 11.0536], [5.819594, 5.428192, 11.053164], [2.756338, 1.405666, 11.053164], [4.060188, 5.2061, 9.24704], [6.070472, 3.683967, 9.247378], [3.021374, -0.367428, 9.247292], [7.592688, 5.693228, 9.247292], [4.548257, 1.674706, 9.247292], [5.817998, 5.426172, 7.440928], [7.815014, 3.933458, 7.439985], [4.805882, -0.109802, 7.514664], [6.857447, -1.626866, 7.440928], [3.790784, 6.997785, 7.439985], [7.642576, 5.758801, 5.710095], [4.498368, 1.609133, 5.710095], [3.987079, 5.258018, 5.699704], [6.070472, 3.683967, 5.483468], [3.086947, -0.417316, 5.710095]]}}], "run_times": ["r²SCAN equation of state in the DFT code (1 atoms): 16 s on 16 vCPUs (Intel Xeon).", "vibrations with the learned potential PET-OMat (108 atoms): 66 s on 16 vCPUs (Intel Xeon).", "search for sites, and vibrations, with the learned potential PET-OMat, 4 runs (88 to 108 atoms): 90 to 253 s each on 16 vCPUs (AMD EPYC, Intel Xeon).", "r²SCAN relaxation, 15 runs (88 to 108 atoms): 35 to 1,098 s each on 16 vCPUs (AMD EPYC, Intel Xeon).", "search for the boundary's structure with the learned potential PET-OMat, 3 runs (88 to 100 atoms): 44 to 54 s each on 16 vCPUs (Intel Xeon)."]}